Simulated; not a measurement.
{"material": "Cd in Ir at 550 K", "family": "solutes at the grain boundaries of liners, plugs and other chip metals", "design": {"metal": "Ir", "solute": "Cd", "kelvin": 550}, "subject": "A solute's segregation to high-angle grain boundaries of a metal", "method": "The DFT code: r²SCAN with PAW at 420 eV and Gaussian smearing of 0.2 eV, extrapolated to none, with spin where the host is Co, and a starting spin on solutes that may keep one. One solute lies in a crystal of 96 to 128 atoms, or at one of three high-angle boundaries in a periodic bicrystal of 80 to 112. The learned potential PET-OMat (or PET-MAD, for Ti, and for O and F in Co, Mo and W) picks up to four sites at each, and DFT relaxes them. The boundaries' widths, the harmonic vibrations and the thermal expansion come from such a potential. White and Coghlan's isotherm combines the sites. Each energy is corrected, from DFT's stress, for the strain that the cell would release if the grain could swell or the boundary widen. The boundary's stiffness is the potential's.", "check_against_measurements": {"summary": "No usable free energy of one solute was found measured in any of these metals, so the checks are on others. On fourteen pairs in Cu, Ni, Al, Pt and Nb, the change between two solutes was 0.28 eV off, against 0.46 for predicting no change, and on ten in Fe it was 0.55 against 0.35, mostly since P and S were 1.1 and 0.7 eV too strong, with nearly every large change in the right direction. The measured values were about 0.6 of ours, so the error grows with the strength. Four pairs in hcp metals were checked, which is too few for a verdict. Ca and Y in Mg (−0.37 and −0.25 eV) were near the −0.32 and −0.27 that we derived from single boundaries' profiles (Mouhib 2024, whose own value from the peak is about −0.16, and Robson 2016). Co and Cr in Zr were too strong by 1.2 and 0.5 eV, against tracer diffusion's −0.07 and 0 (Corvalán Moya 2007), and the cause is unchecked. In an as-grown Ru film, which needn't be at equilibrium, one impurity that segregates in our calculation wasn't enriched at the boundaries (Wang and co-workers). Nothing checks the deepest site or the added volume, and the clean boundaries' energies, which the reports print, failed a check against hot metals, by threefold in W and Mo.", "properties": {"free energy of segregation to the boundaries": {"bar": "unchecked", "least_change_taken_as_resolved": "0.7 eV"}}, "failed": {"a clean boundary's energy": "an error in a change of 0.60 in the logarithm, against a bar of 0.30 and 0.50 for predicting no change"}}, "limits": "Three ordered boundaries stand for a polycrystal's. The sites fill independently, so solutes neither attract nor repel one another, beyond their own images 5 to 10 Å away. Whether the solute would dissolve or precipitate isn't tested. A site is set aside if the boundary rebuilds around it and stays so without the solute. In the small cell one grain can slide about 1 Å towards a solute. Such sites are kept, and their number is rough. A solute with no preference comes out near −0.05 eV, since the sites that are counted can make several monolayers. The boundaries in Ti, hcp Co and Au include twins or other boundaries of low energy, since some that are more general rebuild in the potential. r²SCAN in the DFT code gives hcp Co a fault of −75 mJ/m², against a measured 27 (Korner 1983), and magnetises Pd, which is held nonmagnetic here. The causes are unchecked. A solute with spin starts from one state in each cell, and no lower one is sought. In test cells of non-magnetic metals, of which only Cu's had a grain boundary, other starts lowered none by more than 0.13 eV, except Co in Au (0.7 eV). At the twist boundaries of Ti and hcp Co, the k-mesh lacks some of the cell's symmetry along its long axis, which the DFT code may warn of. The effect wasn't measured.", "values": [{"property": "volume that one dissolved atom adds", "value": 3.948, "unit": "Å³"}, {"property": "free energy of segregation to the boundaries", "value": -0.784, "unit": "eV"}, {"property": "segregation energy at the deepest site that was calculated", "value": -1.27, "unit": "eV"}], "free_energy_of_segregation_eV_by_kelvin": {"400": -0.8, "500": -0.789, "600": -0.779, "700": -0.77, "800": -0.763, "900": -0.757}, "report": "Ir is fcc here, with a = 3.844 Å and a bulk modulus of 377 GPa.\nIn the grain, Cd (in place of one Ir, 12 neighbours at 2.77 Å and the next at 3.83) changes the volume by +3.95 Å³, or +28% of one Ir atom's. The learned potential PET-OMat relaxed that cell, and r²SCAN relaxed it further.\nThe energy to move one Cd from the grain to each site, without vibrations, so that a negative one attracts it. The learned potential PET-OMat picked and first relaxed these sites, and r²SCAN in the DFT code relaxed them further wherever its forces asked for that. A site's number names a place in that clean boundary, and is the same for every solute in this metal. Its count can take in other sites that are nearly alike.\n  Σ5(210) tilt, clean 1.67 J/m² at 0 K:\n    -1.27 eV, counted as 6.1 sites/nm² (in place of one Ir, 0.0 Å from site 3, 12 neighbours at 2.86–2.94 Å and the next at 3.84)\n    -0.77 eV, counted as 6.1 sites/nm² (in place of one Ir, 0.3 Å from site 4, 11 neighbours at 2.72–3.04 Å and the next at 3.45)\n    -0.65 eV, counted as 6.1 sites/nm² (in place of one Ir, 0.4 Å from site 5, 11 neighbours at 2.72–3.10 Å and the next at 3.41)\n  Σ9(221) tilt, clean 1.33 J/m² at 0 K:\n    -0.43 eV, counted as 9.0 sites/nm² (in place of one Ir, 0.2 Å from site 2, with like sites only 2.72 Å apart, 11 neighbours at 2.59–3.15 Å and the next at 3.65)\n    -0.40 eV, counted as 9.0 sites/nm² (in place of one Ir, 0.2 Å from site 3, with like sites only 2.72 Å apart, 12 neighbours at 2.71–3.19 Å and the next at 3.62)\n    -0.35 eV, counted as 9.0 sites/nm² (in place of one Ir, 0.2 Å from site 4, with like sites only 2.72 Å apart, 11 neighbours at 2.71–2.92 Å and the next at 3.68)\n  Σ5(100) twist, clean 1.35 J/m² at 0 K:\n    -0.96 eV, counted as 5.4 sites/nm² (in place of one Ir, 0.0 Å from site 2, 12 neighbours at 2.81–2.89 Å and the next at 3.83)\n    -0.46 eV, counted as 21.7 sites/nm² (in place of one Ir, 0.1 Å from site 1, with like sites only 2.50 Å apart, 10 neighbours at 2.56–2.85 Å and the next at 3.33)\nTo the three boundaries together, at 550 K and a quarter of a monolayer, the free energy of segregation is -0.78 eV. It would be -0.81 without the vibrations and thermal expansion, which are the learned potential's, on the structures that it relaxed.", "cells": [{"cell": "clean grain", "k_mesh": [6, 6, 6], "energy_eV": -1290461.7079003535, "stress_GPa": [[-0.1337, -0.0, -0.0], [-0.0, -0.1337, 0.0], [-0.0, 0.0, -0.1337]], "total_site_moment_bohr_magnetons": 0.0, "start_made_by": "the ideal lattice", "start_angstrom": {"symbols": ["Ir", "Ir", "Ir", "Ir", "Ir", "Ir", "Ir", "Ir", "Ir", "Ir", "Ir", "Ir", "Ir", "Ir", "Ir", "Ir", "Ir", "Ir", "Ir", "Ir", "Ir", "Ir", "Ir", "Ir", "Ir", "Ir", "Ir", "Ir", "Ir", "Ir", "Ir", "Ir", "Ir", "Ir", "Ir", "Ir", "Ir", "Ir", "Ir", "Ir", "Ir", "Ir", "Ir", "Ir", "Ir", "Ir", "Ir", "Ir", "Ir", "Ir", "Ir", "Ir", "Ir", "Ir", "Ir", "Ir", "Ir", "Ir", "Ir", "Ir", "Ir", "Ir", "Ir", "Ir", "Ir", "Ir", "Ir", "Ir", "Ir", "Ir", "Ir", "Ir", "Ir", "Ir", "Ir", "Ir", "Ir", "Ir", "Ir", "Ir", "Ir", "Ir", "Ir", "Ir", "Ir", "Ir", "Ir", "Ir", "Ir", "Ir", "Ir", "Ir", "Ir", "Ir", "Ir", "Ir", "Ir", "Ir", "Ir", "Ir", "Ir", "Ir", "Ir", "Ir", "Ir", "Ir", "Ir", "Ir"], "cell": [[11.5329, 0.0, 0.0], [0.0, 11.5329, 0.0], [0.0, 0.0, 11.5329]], "positions": [[0.0, 0.0, 0.0], [0.0, 1.92215, 1.92215], [1.92215, 0.0, 1.92215], [1.92215, 1.92215, 0.0], [0.0, 0.0, 3.8443], [0.0, 1.92215, 5.76645], [1.92215, 0.0, 5.76645], [1.92215, 1.92215, 3.8443], [0.0, 0.0, 7.6886], [0.0, 1.92215, 9.61075], [1.92215, 0.0, 9.61075], [1.92215, 1.92215, 7.6886], [0.0, 3.8443, 0.0], [0.0, 5.76645, 1.92215], [1.92215, 3.8443, 1.92215], [1.92215, 5.76645, 0.0], [0.0, 3.8443, 3.8443], [0.0, 5.76645, 5.76645], [1.92215, 3.8443, 5.76645], [1.92215, 5.76645, 3.8443], [0.0, 3.8443, 7.6886], [0.0, 5.76645, 9.61075], [1.92215, 3.8443, 9.61075], [1.92215, 5.76645, 7.6886], [0.0, 7.6886, 0.0], [0.0, 9.61075, 1.92215], [1.92215, 7.6886, 1.92215], [1.92215, 9.61075, 0.0], [0.0, 7.6886, 3.8443], [0.0, 9.61075, 5.76645], [1.92215, 7.6886, 5.76645], [1.92215, 9.61075, 3.8443], [0.0, 7.6886, 7.6886], [0.0, 9.61075, 9.61075], [1.92215, 7.6886, 9.61075], [1.92215, 9.61075, 7.6886], [3.8443, 0.0, 0.0], [3.8443, 1.92215, 1.92215], [5.76645, 0.0, 1.92215], [5.76645, 1.92215, 0.0], [3.8443, 0.0, 3.8443], [3.8443, 1.92215, 5.76645], [5.76645, 0.0, 5.76645], [5.76645, 1.92215, 3.8443], [3.8443, 0.0, 7.6886], [3.8443, 1.92215, 9.61075], [5.76645, 0.0, 9.61075], [5.76645, 1.92215, 7.6886], [3.8443, 3.8443, 0.0], [3.8443, 5.76645, 1.92215], [5.76645, 3.8443, 1.92215], [5.76645, 5.76645, 0.0], [3.8443, 3.8443, 3.8443], [3.8443, 5.76645, 5.76645], [5.76645, 3.8443, 5.76645], [5.76645, 5.76645, 3.8443], [3.8443, 3.8443, 7.6886], [3.8443, 5.76645, 9.61075], [5.76645, 3.8443, 9.61075], [5.76645, 5.76645, 7.6886], [3.8443, 7.6886, 0.0], [3.8443, 9.61075, 1.92215], [5.76645, 7.6886, 1.92215], [5.76645, 9.61075, 0.0], [3.8443, 7.6886, 3.8443], [3.8443, 9.61075, 5.76645], [5.76645, 7.6886, 5.76645], [5.76645, 9.61075, 3.8443], [3.8443, 7.6886, 7.6886], [3.8443, 9.61075, 9.61075], [5.76645, 7.6886, 9.61075], [5.76645, 9.61075, 7.6886], [7.6886, 0.0, 0.0], [7.6886, 1.92215, 1.92215], [9.61075, 0.0, 1.92215], [9.61075, 1.92215, 0.0], [7.6886, 0.0, 3.8443], [7.6886, 1.92215, 5.76645], [9.61075, 0.0, 5.76645], [9.61075, 1.92215, 3.8443], [7.6886, 0.0, 7.6886], [7.6886, 1.92215, 9.61075], [9.61075, 0.0, 9.61075], [9.61075, 1.92215, 7.6886], [7.6886, 3.8443, 0.0], [7.6886, 5.76645, 1.92215], [9.61075, 3.8443, 1.92215], [9.61075, 5.76645, 0.0], [7.6886, 3.8443, 3.8443], [7.6886, 5.76645, 5.76645], [9.61075, 3.8443, 5.76645], [9.61075, 5.76645, 3.8443], [7.6886, 3.8443, 7.6886], [7.6886, 5.76645, 9.61075], [9.61075, 3.8443, 9.61075], [9.61075, 5.76645, 7.6886], [7.6886, 7.6886, 0.0], [7.6886, 9.61075, 1.92215], [9.61075, 7.6886, 1.92215], [9.61075, 9.61075, 0.0], [7.6886, 7.6886, 3.8443], [7.6886, 9.61075, 5.76645], [9.61075, 7.6886, 5.76645], [9.61075, 9.61075, 3.8443], [7.6886, 7.6886, 7.6886], [7.6886, 9.61075, 9.61075], [9.61075, 7.6886, 9.61075], [9.61075, 9.61075, 7.6886]]}, "relaxed_by_dft_angstrom": {"symbols": ["Ir", "Ir", "Ir", "Ir", "Ir", "Ir", "Ir", "Ir", "Ir", "Ir", "Ir", "Ir", "Ir", "Ir", "Ir", "Ir", "Ir", "Ir", "Ir", "Ir", "Ir", "Ir", "Ir", "Ir", "Ir", "Ir", "Ir", "Ir", "Ir", "Ir", "Ir", "Ir", "Ir", "Ir", "Ir", "Ir", "Ir", "Ir", "Ir", "Ir", "Ir", "Ir", "Ir", "Ir", "Ir", "Ir", "Ir", "Ir", "Ir", "Ir", "Ir", "Ir", "Ir", "Ir", "Ir", "Ir", "Ir", "Ir", "Ir", "Ir", "Ir", "Ir", "Ir", "Ir", "Ir", "Ir", "Ir", "Ir", "Ir", "Ir", "Ir", "Ir", "Ir", "Ir", "Ir", "Ir", "Ir", "Ir", "Ir", "Ir", "Ir", "Ir", "Ir", "Ir", "Ir", "Ir", "Ir", "Ir", "Ir", "Ir", "Ir", "Ir", "Ir", "Ir", "Ir", "Ir", "Ir", "Ir", "Ir", "Ir", "Ir", "Ir", "Ir", "Ir", "Ir", "Ir", "Ir", "Ir"], "cell": [[11.5329, 0.0, 0.0], [0.0, 11.5329, 0.0], [0.0, 0.0, 11.5329]], "positions": [[-0.0, -0.0, -0.0], [-0.0, 1.92215, 1.92215], [1.92215, -0.0, 1.92215], [1.92215, 1.92215, -0.0], [-0.0, -0.0, 3.8443], [-0.0, 1.92215, 5.76645], [1.92215, -0.0, 5.76645], [1.92215, 1.92215, 3.8443], [-0.0, -0.0, 7.6886], [-0.0, 1.92215, 9.61075], [1.92215, -0.0, 9.61075], [1.92215, 1.92215, 7.6886], [-0.0, 3.8443, -0.0], [-0.0, 5.76645, 1.92215], [1.92215, 3.8443, 1.92215], [1.92215, 5.76645, -0.0], [-0.0, 3.8443, 3.8443], [-0.0, 5.76645, 5.76645], [1.92215, 3.8443, 5.76645], [1.92215, 5.76645, 3.8443], [-0.0, 3.8443, 7.6886], [-0.0, 5.76645, 9.61075], [1.92215, 3.8443, 9.61075], [1.92215, 5.76645, 7.6886], [-0.0, 7.6886, -0.0], [-0.0, 9.61075, 1.92215], [1.92215, 7.6886, 1.92215], [1.92215, 9.61075, -0.0], [-0.0, 7.6886, 3.8443], [-0.0, 9.61075, 5.76645], [1.92215, 7.6886, 5.76645], [1.92215, 9.61075, 3.8443], [-0.0, 7.6886, 7.6886], [-0.0, 9.61075, 9.61075], [1.92215, 7.6886, 9.61075], [1.92215, 9.61075, 7.6886], [3.8443, -0.0, -0.0], [3.8443, 1.92215, 1.92215], [5.76645, -0.0, 1.92215], [5.76645, 1.92215, -0.0], [3.8443, -0.0, 3.8443], [3.8443, 1.92215, 5.76645], [5.76645, -0.0, 5.76645], [5.76645, 1.92215, 3.8443], [3.8443, -0.0, 7.6886], [3.8443, 1.92215, 9.61075], [5.76645, -0.0, 9.61075], [5.76645, 1.92215, 7.6886], [3.8443, 3.8443, -0.0], [3.8443, 5.76645, 1.92215], [5.76645, 3.8443, 1.92215], [5.76645, 5.76645, -0.0], [3.8443, 3.8443, 3.8443], [3.8443, 5.76645, 5.76645], [5.76645, 3.8443, 5.76645], [5.76645, 5.76645, 3.8443], [3.8443, 3.8443, 7.6886], [3.8443, 5.76645, 9.61075], [5.76645, 3.8443, 9.61075], [5.76645, 5.76645, 7.6886], [3.8443, 7.6886, -0.0], [3.8443, 9.61075, 1.92215], [5.76645, 7.6886, 1.92215], [5.76645, 9.61075, -0.0], [3.8443, 7.6886, 3.8443], [3.8443, 9.61075, 5.76645], [5.76645, 7.6886, 5.76645], [5.76645, 9.61075, 3.8443], [3.8443, 7.6886, 7.6886], [3.8443, 9.61075, 9.61075], [5.76645, 7.6886, 9.61075], [5.76645, 9.61075, 7.6886], [7.6886, -0.0, -0.0], [7.6886, 1.92215, 1.92215], [9.61075, -0.0, 1.92215], [9.61075, 1.92215, -0.0], [7.6886, -0.0, 3.8443], [7.6886, 1.92215, 5.76645], [9.61075, -0.0, 5.76645], [9.61075, 1.92215, 3.8443], [7.6886, -0.0, 7.6886], [7.6886, 1.92215, 9.61075], [9.61075, -0.0, 9.61075], [9.61075, 1.92215, 7.6886], [7.6886, 3.8443, -0.0], [7.6886, 5.76645, 1.92215], [9.61075, 3.8443, 1.92215], [9.61075, 5.76645, -0.0], [7.6886, 3.8443, 3.8443], [7.6886, 5.76645, 5.76645], [9.61075, 3.8443, 5.76645], [9.61075, 5.76645, 3.8443], [7.6886, 3.8443, 7.6886], [7.6886, 5.76645, 9.61075], [9.61075, 3.8443, 9.61075], [9.61075, 5.76645, 7.6886], [7.6886, 7.6886, -0.0], [7.6886, 9.61075, 1.92215], [9.61075, 7.6886, 1.92215], [9.61075, 9.61075, -0.0], [7.6886, 7.6886, 3.8443], [7.6886, 9.61075, 5.76645], [9.61075, 7.6886, 5.76645], [9.61075, 9.61075, 3.8443], [7.6886, 7.6886, 7.6886], [7.6886, 9.61075, 9.61075], [9.61075, 7.6886, 9.61075], [9.61075, 9.61075, 7.6886]]}}, {"cell": "grain with one Cd", "site": "in place of one Ir, 12 neighbours at 2.77 Å and the next at 3.83", "energy_from_the_grain_eV": 0.0, "k_mesh": [6, 6, 6], "energy_eV": -1286780.1141363336, "stress_GPa": [[-1.1051, -0.0, -0.0], [-0.0, -1.1051, -0.0], [-0.0, -0.0, -1.1051]], "total_site_moment_bohr_magnetons": 0.0, "start_made_by": "relaxation in the learned potential PET-OMat", "start_angstrom": {"symbols": ["Cd", "Ir", "Ir", "Ir", "Ir", "Ir", "Ir", "Ir", "Ir", "Ir", "Ir", "Ir", "Ir", "Ir", "Ir", "Ir", "Ir", "Ir", "Ir", "Ir", "Ir", "Ir", "Ir", "Ir", "Ir", "Ir", "Ir", "Ir", "Ir", "Ir", "Ir", "Ir", "Ir", "Ir", "Ir", "Ir", "Ir", "Ir", "Ir", "Ir", "Ir", "Ir", "Ir", "Ir", "Ir", "Ir", "Ir", "Ir", "Ir", "Ir", "Ir", "Ir", "Ir", "Ir", "Ir", "Ir", "Ir", "Ir", "Ir", "Ir", "Ir", "Ir", "Ir", "Ir", "Ir", "Ir", "Ir", "Ir", "Ir", "Ir", "Ir", "Ir", "Ir", "Ir", "Ir", "Ir", "Ir", "Ir", "Ir", "Ir", "Ir", "Ir", "Ir", "Ir", "Ir", "Ir", "Ir", "Ir", "Ir", "Ir", "Ir", "Ir", "Ir", "Ir", "Ir", "Ir", "Ir", "Ir", "Ir", "Ir", "Ir", "Ir", "Ir", "Ir", "Ir", "Ir", "Ir", "Ir"], "cell": [[11.5329, 0.0, 0.0], [0.0, 11.5329, 0.0], [0.0, 0.0, 11.5329]], "positions": [[0.001142, 0.002503, 0.005775], [0.001142, 1.962889, 1.966161], [1.961528, 0.002503, 1.966161], [1.961528, 1.962889, 0.005775], [0.001142, 0.002503, 3.833322], [0.001142, 1.925566, 5.772225], [1.924205, 0.002503, 5.772225], [1.924435, 1.925796, 3.854052], [0.001142, 0.002503, 7.711128], [0.001142, 1.962889, 9.578289], [1.961528, 0.002503, 9.578289], [1.924435, 1.925796, 7.690398], [0.001142, 3.83005, 0.005775], [0.001142, 5.768953, 1.928838], [1.924435, 3.85078, 1.929068], [1.924205, 5.768953, 0.005775], [0.001142, 3.855425, 3.858697], [0.001142, 5.768953, 5.772225], [1.926631, 3.848168, 5.772225], [1.926631, 5.768953, 3.85144], [0.001142, 3.855425, 7.685753], [0.001142, 5.768953, 9.615612], [1.924435, 3.85078, 9.615382], [1.926631, 5.768953, 7.693011], [0.001142, 7.707856, 0.005775], [0.001142, 9.575017, 1.966161], [1.924435, 7.687126, 1.929068], [1.961528, 9.575017, 0.005775], [0.001142, 7.682481, 3.858697], [0.001142, 9.61234, 5.772225], [1.926631, 7.689739, 5.772225], [1.924435, 9.61211, 3.854052], [0.001142, 7.682481, 7.685753], [0.001142, 9.575017, 9.578289], [1.924435, 7.687126, 9.615382], [1.924435, 9.61211, 7.690398], [3.828689, 0.002503, 0.005775], [3.849419, 1.925796, 1.929068], [5.767592, 0.002503, 1.928838], [5.767592, 1.925566, 0.005775], [3.854064, 0.002503, 3.858697], [3.846806, 1.927993, 5.772225], [5.767592, 0.002503, 5.772225], [5.767592, 1.927993, 3.85144], [3.854064, 0.002503, 7.685753], [3.849419, 1.925796, 9.615382], [5.767592, 0.002503, 9.615612], [5.767592, 1.927993, 7.693011], [3.854064, 3.855425, 0.005775], [3.846806, 5.768953, 1.931265], [5.767592, 3.848168, 1.931265], [5.767592, 5.768953, 0.005775], [3.845775, 3.847136, 3.850408], [3.846934, 5.768953, 5.772225], [5.767592, 3.848296, 5.772225], [5.767592, 5.768953, 3.851568], [3.845775, 3.847136, 7.694042], [3.846806, 5.768953, 9.613185], [5.767592, 3.848168, 9.613185], [5.767592, 5.768953, 7.692882], [3.854064, 7.682481, 0.005775], [3.849419, 9.61211, 1.929068], [5.767592, 7.689739, 1.931265], [5.767592, 9.61234, 0.005775], [3.845775, 7.69077, 3.850408], [3.846806, 9.609914, 5.772225], [5.767592, 7.689611, 5.772225], [5.767592, 9.609914, 3.85144], [3.845775, 7.69077, 7.694042], [3.849419, 9.61211, 9.615382], [5.767592, 7.689739, 9.613185], [5.767592, 9.609914, 7.693011], [7.706495, 0.002503, 0.005775], [7.685765, 1.925796, 1.929068], [9.573656, 0.002503, 1.966161], [9.573656, 1.962889, 0.005775], [7.68112, 0.002503, 3.858697], [7.688377, 1.927993, 5.772225], [9.610979, 0.002503, 5.772225], [9.610749, 1.925796, 3.854052], [7.68112, 0.002503, 7.685753], [7.685765, 1.925796, 9.615382], [9.573656, 0.002503, 9.578289], [9.610749, 1.925796, 7.690398], [7.68112, 3.855425, 0.005775], [7.688377, 5.768953, 1.931265], [9.610749, 3.85078, 1.929068], [9.610979, 5.768953, 0.005775], [7.689409, 3.847136, 3.850408], [7.688249, 5.768953, 5.772225], [9.608552, 3.848168, 5.772225], [9.608552, 5.768953, 3.85144], [7.689409, 3.847136, 7.694042], [7.688377, 5.768953, 9.613185], [9.610749, 3.85078, 9.615382], [9.608552, 5.768953, 7.693011], [7.68112, 7.682481, 0.005775], [7.685765, 9.61211, 1.929068], [9.610749, 7.687126, 1.929068], [9.573656, 9.575017, 0.005775], [7.689409, 7.69077, 3.850408], [7.688377, 9.609914, 5.772225], [9.608552, 7.689739, 5.772225], [9.610749, 9.61211, 3.854052], [7.689409, 7.69077, 7.694042], [7.685765, 9.61211, 9.615382], [9.610749, 7.687126, 9.615382], [9.610749, 9.61211, 7.690398]]}, "relaxed_by_dft_angstrom": {"symbols": ["Cd", "Ir", "Ir", "Ir", "Ir", "Ir", "Ir", "Ir", "Ir", "Ir", "Ir", "Ir", "Ir", "Ir", "Ir", "Ir", "Ir", "Ir", "Ir", "Ir", "Ir", "Ir", "Ir", "Ir", "Ir", "Ir", "Ir", "Ir", "Ir", "Ir", "Ir", "Ir", "Ir", "Ir", "Ir", "Ir", "Ir", "Ir", "Ir", "Ir", "Ir", "Ir", "Ir", "Ir", "Ir", "Ir", "Ir", "Ir", "Ir", "Ir", "Ir", "Ir", "Ir", "Ir", "Ir", "Ir", "Ir", "Ir", "Ir", "Ir", "Ir", "Ir", "Ir", "Ir", "Ir", "Ir", "Ir", "Ir", "Ir", "Ir", "Ir", "Ir", "Ir", "Ir", "Ir", "Ir", "Ir", "Ir", "Ir", "Ir", "Ir", "Ir", "Ir", "Ir", "Ir", "Ir", "Ir", "Ir", "Ir", "Ir", "Ir", "Ir", "Ir", "Ir", "Ir", "Ir", "Ir", "Ir", "Ir", "Ir", "Ir", "Ir", "Ir", "Ir", "Ir", "Ir", "Ir", "Ir"], "cell": [[11.5329, 0.0, 0.0], [0.0, 11.5329, 0.0], [0.0, 0.0, 11.5329]], "positions": [[0.001142, 0.002503, 0.005775], [0.001142, 1.959354, 1.962626], [1.957992, 0.002503, 1.962626], [1.957992, 1.959354, 0.005775], [0.001142, 0.002503, 3.834725], [0.001142, 1.924119, 5.772225], [1.922758, 0.002503, 5.772225], [1.925013, 1.926375, 3.852815], [0.001142, 0.002503, 7.709725], [0.001142, 1.959354, 9.581825], [1.957992, 0.002503, 9.581825], [1.925013, 1.926375, 7.691635], [0.001142, 3.831453, 0.005775], [0.001142, 5.768953, 1.927391], [1.925013, 3.849543, 1.929647], [1.922758, 5.768953, 0.005775], [0.001142, 3.856327, 3.859599], [0.001142, 5.768953, 5.772225], [1.926597, 3.847961, 5.772225], [1.926597, 5.768953, 3.851233], [0.001142, 3.856327, 7.684851], [0.001142, 5.768953, 9.617059], [1.925013, 3.849543, 9.614803], [1.926597, 5.768953, 7.693217], [0.001142, 7.706453, 0.005775], [0.001142, 9.578553, 1.962626], [1.925013, 7.688363, 1.929647], [1.957992, 9.578553, 0.005775], [0.001142, 7.681579, 3.859599], [0.001142, 9.613787, 5.772225], [1.926597, 7.689945, 5.772225], [1.925013, 9.611532, 3.852815], [0.001142, 7.681579, 7.684851], [0.001142, 9.578553, 9.581825], [1.925013, 7.688363, 9.614803], [1.925013, 9.611532, 7.691635], [3.830092, 0.002503, 0.005775], [3.848182, 1.926375, 1.929647], [5.767592, 0.002503, 1.927391], [5.767592, 1.924119, 0.005775], [3.854966, 0.002503, 3.859599], [3.8466, 1.927958, 5.772225], [5.767592, 0.002503, 5.772225], [5.767592, 1.927958, 3.851233], [3.854966, 0.002503, 7.684851], [3.848182, 1.926375, 9.614803], [5.767592, 0.002503, 9.617059], [5.767592, 1.927958, 7.693217], [3.854966, 3.856327, 0.005775], [3.8466, 5.768953, 1.93123], [5.767592, 3.847961, 1.93123], [5.767592, 5.768953, 0.005775], [3.845605, 3.846966, 3.850238], [3.846634, 5.768953, 5.772225], [5.767592, 3.847996, 5.772225], [5.767592, 5.768953, 3.851268], [3.845605, 3.846966, 7.694212], [3.8466, 5.768953, 9.61322], [5.767592, 3.847961, 9.61322], [5.767592, 5.768953, 7.693183], [3.854966, 7.681579, 0.005775], [3.848182, 9.611532, 1.929647], [5.767592, 7.689945, 1.93123], [5.767592, 9.613787, 0.005775], [3.845605, 7.69094, 3.850238], [3.8466, 9.609948, 5.772225], [5.767592, 7.689911, 5.772225], [5.767592, 9.609948, 3.851233], [3.845605, 7.69094, 7.694212], [3.848182, 9.611532, 9.614803], [5.767592, 7.689945, 9.61322], [5.767592, 9.609948, 7.693217], [7.705092, 0.002503, 0.005775], [7.687002, 1.926375, 1.929647], [9.577191, 0.002503, 1.962626], [9.577191, 1.959354, 0.005775], [7.680218, 0.002503, 3.859599], [7.688584, 1.927958, 5.772225], [9.612426, 0.002503, 5.772225], [9.61017, 1.926375, 3.852815], [7.680218, 0.002503, 7.684851], [7.687002, 1.926375, 9.614803], [9.577191, 0.002503, 9.581825], [9.61017, 1.926375, 7.691635], [7.680218, 3.856327, 0.005775], [7.688584, 5.768953, 1.93123], [9.61017, 3.849543, 1.929647], [9.612426, 5.768953, 0.005775], [7.689579, 3.846966, 3.850238], [7.688549, 5.768953, 5.772225], [9.608587, 3.847961, 5.772225], [9.608587, 5.768953, 3.851233], [7.689579, 3.846966, 7.694212], [7.688584, 5.768953, 9.61322], [9.61017, 3.849543, 9.614803], [9.608587, 5.768953, 7.693217], [7.680218, 7.681579, 0.005775], [7.687002, 9.611532, 1.929647], [9.61017, 7.688363, 1.929647], [9.577191, 9.578553, 0.005775], [7.689579, 7.69094, 3.850238], [7.688584, 9.609948, 5.772225], [9.608587, 7.689945, 5.772225], [9.61017, 9.611532, 3.852815], [7.689579, 7.69094, 7.694212], [7.687002, 9.611532, 9.614803], [9.61017, 7.688363, 9.614803], [9.61017, 9.611532, 7.691635]]}}, {"cell": "clean Σ5(210) tilt boundary", "k_mesh": [4, 4, 2], "energy_eV": -1051473.5005912539, "stress_GPa": [[4.3526, 0.0093, -0.1325], [0.0093, 4.9771, -0.5506], [-0.1325, -0.5506, -0.8542]], "total_site_moment_bohr_magnetons": 0.0, "start_made_by": "relaxation in the learned potential PET-OMat", "start_angstrom": {"symbols": ["Ir", "Ir", "Ir", "Ir", "Ir", "Ir", "Ir", "Ir", "Ir", "Ir", "Ir", "Ir", "Ir", "Ir", "Ir", "Ir", "Ir", "Ir", "Ir", "Ir", "Ir", "Ir", "Ir", "Ir", "Ir", "Ir", "Ir", "Ir", "Ir", "Ir", "Ir", "Ir", "Ir", "Ir", "Ir", "Ir", "Ir", "Ir", "Ir", "Ir", "Ir", "Ir", "Ir", "Ir", "Ir", "Ir", "Ir", "Ir", "Ir", "Ir", "Ir", "Ir", "Ir", "Ir", "Ir", "Ir", "Ir", "Ir", "Ir", "Ir", "Ir", "Ir", "Ir", "Ir", "Ir", "Ir", "Ir", "Ir", "Ir", "Ir", "Ir", "Ir", "Ir", "Ir", "Ir", "Ir", "Ir", "Ir", "Ir", "Ir", "Ir", "Ir", "Ir", "Ir", "Ir", "Ir", "Ir", "Ir"], "cell": [[7.6886, 0.0, 0.0], [0.0, 8.596116, 0.0], [1.890114, -0.787977, 19.69206]], "positions": [[5.745089, 3.503248, 15.555771], [5.747424, 0.955729, 16.19717], [3.823644, 2.66085, 17.117439], [3.823365, 0.11737, 18.029207], [5.74536, 1.806899, 18.804414], [9.588914, -0.77176, 19.70333], [1.931605, 1.735617, 0.910186], [3.853599, 3.425146, 1.685393], [3.85332, 0.881667, 2.597161], [1.929541, 2.586787, 3.51743], [1.931875, 0.039269, 4.158829], [3.830864, 1.742707, 14.346239], [5.760221, 3.463011, 13.145209], [1.914911, 0.926556, 12.472252], [3.837182, 2.613787, 11.614304], [3.838353, 0.076797, 10.681749], [1.916332, 1.771258, 9.8573], [3.838612, 3.46572, 9.032851], [3.839782, 0.92873, 8.100296], [5.762053, 2.61596, 7.242348], [1.916743, 0.079505, 6.569391], [3.8461, 1.79981, 5.368361], [7.667239, 7.801306, 15.555771], [7.669574, 5.253787, 16.19717], [5.745794, 6.958908, 17.117439], [5.745515, 4.415428, 18.029207], [7.66751, 6.104957, 18.804414], [3.822464, 3.526299, 19.70333], [3.853755, 6.033675, 0.910186], [5.775749, 7.723204, 1.685393], [5.77547, 5.179725, 2.597161], [3.851691, 6.884845, 3.51743], [3.854025, 4.337327, 4.158829], [5.753014, 6.040765, 14.346239], [7.682371, 7.761069, 13.145209], [3.837061, 5.224614, 12.472252], [5.759332, 6.911845, 11.614304], [5.760503, 4.374855, 10.681749], [3.838482, 6.069316, 9.8573], [5.760762, 7.763778, 9.032851], [5.761932, 5.226788, 8.100296], [7.684203, 6.914018, 7.242348], [3.838893, 4.377563, 6.569391], [5.76825, 6.097868, 5.368361], [1.900789, 3.503248, 15.555771], [1.903124, 0.955729, 16.19717], [7.667944, 2.66085, 17.117439], [7.667665, 0.11737, 18.029207], [1.90106, 1.806899, 18.804414], [5.744614, -0.77176, 19.70333], [5.775905, 1.735617, 0.910186], [7.697899, 3.425146, 1.685393], [7.69762, 0.881667, 2.597161], [5.773841, 2.586787, 3.51743], [5.776175, 0.039269, 4.158829], [7.675164, 1.742707, 14.346239], [1.915921, 3.463011, 13.145209], [5.759211, 0.926556, 12.472252], [7.681482, 2.613787, 11.614304], [7.682653, 0.076797, 10.681749], [5.760632, 1.771258, 9.8573], [7.682912, 3.46572, 9.032851], [7.684082, 0.92873, 8.100296], [1.917753, 2.61596, 7.242348], [5.761043, 0.079505, 6.569391], [7.6904, 1.79981, 5.368361], [3.822939, 7.801306, 15.555771], [3.825274, 5.253787, 16.19717], [1.901494, 6.958908, 17.117439], [1.901215, 4.415428, 18.029207], [3.82321, 6.104957, 18.804414], [7.666764, 3.526299, 19.70333], [7.698055, 6.033675, 0.910186], [1.931449, 7.723204, 1.685393], [1.93117, 5.179725, 2.597161], [7.695991, 6.884845, 3.51743], [7.698325, 4.337327, 4.158829], [1.908714, 6.040765, 14.346239], [3.838071, 7.761069, 13.145209], [7.681361, 5.224614, 12.472252], [1.915032, 6.911845, 11.614304], [1.916203, 4.374855, 10.681749], [7.682782, 6.069316, 9.8573], [1.916462, 7.763778, 9.032851], [1.917632, 5.226788, 8.100296], [3.839903, 6.914018, 7.242348], [7.683193, 4.377563, 6.569391], [1.92395, 6.097868, 5.368361]]}, "relaxed_by_dft_angstrom": {"symbols": ["Ir", "Ir", "Ir", "Ir", "Ir", "Ir", "Ir", "Ir", "Ir", "Ir", "Ir", "Ir", "Ir", "Ir", "Ir", "Ir", "Ir", "Ir", "Ir", "Ir", "Ir", "Ir", "Ir", "Ir", "Ir", "Ir", "Ir", "Ir", "Ir", "Ir", "Ir", "Ir", "Ir", "Ir", "Ir", "Ir", "Ir", "Ir", "Ir", "Ir", "Ir", "Ir", "Ir", "Ir", "Ir", "Ir", "Ir", "Ir", "Ir", "Ir", "Ir", "Ir", "Ir", "Ir", "Ir", "Ir", "Ir", "Ir", "Ir", "Ir", "Ir", "Ir", "Ir", "Ir", "Ir", "Ir", "Ir", "Ir", "Ir", "Ir", "Ir", "Ir", "Ir", "Ir", "Ir", "Ir", "Ir", "Ir", "Ir", "Ir", "Ir", "Ir", "Ir", "Ir", "Ir", "Ir", "Ir", "Ir"], "cell": [[7.6886, 0.0, 0.0], [0.0, 8.596116, 0.0], [1.890114, -0.787977, 19.69206]], "positions": [[5.74507, 3.507151, 15.552543], [5.747005, 0.956034, 16.211395], [3.823816, 2.675228, 17.130633], [3.823173, 0.119091, 18.03017], [5.745044, 1.812595, 18.803664], [9.588914, -0.771759, 19.70333], [1.93192, 1.729922, 0.910936], [3.853791, 3.423425, 1.68443], [3.853148, 0.867288, 2.583967], [1.929959, 2.586482, 3.503205], [1.931894, 0.035366, 4.162057], [3.831095, 1.735178, 14.336162], [5.760134, 3.450643, 13.148311], [1.9144, 0.919624, 12.457436], [3.837119, 2.622709, 11.604818], [3.838188, 0.066675, 10.683471], [1.916332, 1.771258, 9.8573], [3.838776, 3.475842, 9.031129], [3.839846, 0.919807, 8.109782], [5.762564, 2.622892, 7.257164], [1.91683, 0.091873, 6.566289], [3.84587, 1.807338, 5.378438], [7.66722, 7.805209, 15.552543], [7.669155, 5.254092, 16.211395], [5.745966, 6.973286, 17.130633], [5.745323, 4.417149, 18.03017], [7.667194, 6.110653, 18.803664], [3.822464, 3.526299, 19.70333], [3.85407, 6.02798, 0.910936], [5.775941, 7.721483, 1.68443], [5.775298, 5.165346, 2.583967], [3.852109, 6.88454, 3.503205], [3.854044, 4.333424, 4.162057], [5.753245, 6.033236, 14.336162], [7.682284, 7.748701, 13.148311], [3.83655, 5.217682, 12.457436], [5.759269, 6.920767, 11.604818], [5.760338, 4.364733, 10.683471], [3.838482, 6.069316, 9.8573], [5.760926, 7.7739, 9.031129], [5.761996, 5.217865, 8.109782], [7.684714, 6.92095, 7.257164], [3.83898, 4.389931, 6.566289], [5.76802, 6.105396, 5.378438], [1.90077, 3.507151, 15.552543], [1.902705, 0.956034, 16.211395], [7.668116, 2.675228, 17.130633], [7.667473, 0.119091, 18.03017], [1.900744, 1.812595, 18.803664], [5.744614, -0.771759, 19.70333], [5.77622, 1.729922, 0.910936], [7.698091, 3.423425, 1.68443], [7.697448, 0.867288, 2.583967], [5.774259, 2.586482, 3.503205], [5.776194, 0.035366, 4.162057], [7.675395, 1.735178, 14.336162], [1.915834, 3.450643, 13.148311], [5.7587, 0.919624, 12.457436], [7.681419, 2.622709, 11.604818], [7.682488, 0.066675, 10.683471], [5.760632, 1.771258, 9.8573], [7.683076, 3.475842, 9.031129], [7.684146, 0.919807, 8.109782], [1.918264, 2.622892, 7.257164], [5.76113, 0.091873, 6.566289], [7.69017, 1.807338, 5.378438], [3.82292, 7.805209, 15.552543], [3.824855, 5.254092, 16.211395], [1.901666, 6.973286, 17.130633], [1.901023, 4.417149, 18.03017], [3.822894, 6.110653, 18.803664], [7.666764, 3.526299, 19.70333], [7.69837, 6.02798, 0.910936], [1.931641, 7.721483, 1.68443], [1.930998, 5.165346, 2.583967], [7.696409, 6.88454, 3.503205], [7.698344, 4.333424, 4.162057], [1.908945, 6.033236, 14.336162], [3.837984, 7.748701, 13.148311], [7.68085, 5.217682, 12.457436], [1.914969, 6.920767, 11.604818], [1.916038, 4.364733, 10.683471], [7.682782, 6.069316, 9.8573], [1.916626, 7.7739, 9.031129], [1.917696, 5.217865, 8.109782], [3.840414, 6.92095, 7.257164], [7.68328, 4.389931, 6.566289], [1.92372, 6.105396, 5.378438]]}}, {"cell": "Σ5(210) tilt boundary with one Cd", "site": "in place of one Ir, 0.0 Å from site 3, 12 neighbours at 2.86–2.94 Å and the next at 3.84", "energy_from_the_grain_eV": -1.27, "k_mesh": [4, 4, 2], "energy_eV": -1047793.1661809891, "stress_GPa": [[3.0836, 0.0077, -0.1498], [0.0077, 3.75, -0.3654], [-0.1498, -0.3654, -2.5404]], "total_site_moment_bohr_magnetons": 0.0, "start_made_by": "relaxation in the learned potential PET-OMat", "start_angstrom": {"symbols": ["Ir", "Ir", "Ir", "Ir", "Ir", "Ir", "Ir", "Ir", "Ir", "Ir", "Ir", "Ir", "Ir", "Ir", "Ir", "Ir", "Ir", "Ir", "Ir", "Ir", "Ir", "Ir", "Ir", "Ir", "Ir", "Ir", "Ir", "Ir", "Ir", "Ir", "Ir", "Ir", "Ir", "Ir", "Ir", "Ir", "Ir", "Ir", "Ir", "Ir", "Ir", "Ir", "Ir", "Ir", "Ir", "Ir", "Ir", "Ir", "Ir", "Ir", "Ir", "Ir", "Ir", "Ir", "Ir", "Ir", "Ir", "Ir", "Ir", "Ir", "Ir", "Ir", "Ir", "Ir", "Ir", "Ir", "Ir", "Ir", "Ir", "Ir", "Ir", "Ir", "Ir", "Ir", "Ir", "Ir", "Ir", "Ir", "Ir", "Ir", "Ir", "Ir", "Ir", "Ir", "Ir", "Ir", "Ir", "Cd"], "cell": [[7.6886, 0.0, 0.0], [0.0, 8.596116, 0.0], [1.890114, -0.787977, 19.69206]], "positions": [[5.7453, 3.518188, 15.554486], [5.750145, 0.965252, 16.212854], [3.825152, 2.684433, 17.132123], [3.824974, 0.130683, 18.029931], [5.748222, 1.821903, 18.798651], [9.589936, -0.758468, 19.70163], [1.933589, 1.741624, 0.90849], [3.853647, 3.438722, 1.674885], [3.85925, 0.890517, 2.587423], [1.931359, 2.634624, 3.498941], [1.933376, 0.089821, 4.158019], [3.830568, 1.737316, 14.342852], [5.758143, 3.436028, 13.15805], [1.912863, 0.90592, 12.473225], [3.83635, 2.606394, 11.62372], [3.836619, 0.055214, 10.696967], [1.91452, 1.758359, 9.872293], [3.836454, 3.465051, 9.055993], [3.840807, 0.916171, 8.119092], [5.760804, 2.601987, 7.29697], [1.914951, 0.111801, 6.576771], [3.845489, 1.812066, 5.378814], [7.669078, 7.814905, 15.555135], [7.671026, 5.262774, 16.212858], [5.746146, 6.983794, 17.130369], [5.747941, 4.429077, 18.022328], [7.668528, 6.121523, 18.794461], [3.823955, 3.529158, 19.6824], [3.849054, 6.039694, 0.89244], [5.777926, 7.747408, 1.658116], [5.776686, 5.179114, 2.562055], [3.886931, 6.91747, 3.423582], [3.894337, 4.343382, 4.161884], [5.751964, 6.036807, 14.344487], [7.683192, 7.737778, 13.156669], [3.835578, 5.205297, 12.48606], [5.757482, 6.904413, 11.631323], [5.758818, 4.353125, 10.701992], [3.831944, 6.053786, 9.890059], [5.759143, 7.773242, 9.070619], [5.760356, 5.209512, 8.139107], [7.656039, 6.930095, 7.348126], [3.877789, 4.363391, 6.574001], [5.766467, 6.107978, 5.378611], [1.903557, 3.51956, 15.553868], [1.902881, 0.96576, 16.212624], [7.669996, 2.685314, 17.128344], [7.6692, 0.131116, 18.023226], [1.900838, 1.821883, 18.79847], [5.746523, -0.75856, 19.701872], [5.777944, 1.74679, 0.89197], [7.701844, 3.438857, 1.67411], [7.695086, 0.890827, 2.587669], [5.775431, 2.588075, 3.479012], [5.777594, 0.048922, 4.166432], [7.674602, 1.735982, 14.339409], [1.91342, 3.431695, 13.157164], [5.756814, 0.906429, 12.483016], [7.678852, 2.605941, 11.623571], [7.680333, 0.055105, 10.696142], [5.75878, 1.760149, 9.88996], [7.68251, 3.465336, 9.055084], [7.679849, 0.916408, 8.118392], [1.916528, 2.644432, 7.280854], [5.758827, 0.072817, 6.573781], [7.689901, 1.810374, 5.378205], [3.824107, 7.818267, 15.557251], [3.826208, 5.264578, 16.213889], [1.904623, 6.983767, 17.131056], [1.901799, 4.429596, 18.023586], [3.824748, 6.12463, 18.803958], [7.66797, 3.538932, 19.696895], [7.706177, 6.039723, 0.892145], [1.933078, 7.729656, 1.702578], [1.932127, 5.14817, 2.560287], [7.66506, 6.918, 3.42276], [7.657573, 4.341752, 4.162371], [1.90885, 6.037147, 14.34316], [3.832623, 7.737583, 13.157788], [7.678498, 5.205313, 12.486072], [1.913593, 6.910113, 11.618467], [1.914101, 4.345173, 10.716001], [7.685591, 6.05413, 9.88997], [1.914802, 7.756978, 9.030337], [1.915751, 5.176827, 8.145468], [3.864167, 6.930649, 7.348203], [7.641799, 4.364325, 6.573974], [1.92342, 6.10008, 5.377498]]}, "relaxed_by_dft_angstrom": {"symbols": ["Ir", "Ir", "Ir", "Ir", "Ir", "Ir", "Ir", "Ir", "Ir", "Ir", "Ir", "Ir", "Ir", "Ir", "Ir", "Ir", "Ir", "Ir", "Ir", "Ir", "Ir", "Ir", "Ir", "Ir", "Ir", "Ir", "Ir", "Ir", "Ir", "Ir", "Ir", "Ir", "Ir", "Ir", "Ir", "Ir", "Ir", "Ir", "Ir", "Ir", "Ir", "Ir", "Ir", "Ir", "Ir", "Ir", "Ir", "Ir", "Ir", "Ir", "Ir", "Ir", "Ir", "Ir", "Ir", "Ir", "Ir", "Ir", "Ir", "Ir", "Ir", "Ir", "Ir", "Ir", "Ir", "Ir", "Ir", "Ir", "Ir", "Ir", "Ir", "Ir", "Ir", "Ir", "Ir", "Ir", "Ir", "Ir", "Ir", "Ir", "Ir", "Ir", "Ir", "Ir", "Ir", "Ir", "Ir", "Cd"], "cell": [[7.6886, 0.0, 0.0], [0.0, 8.596116, 0.0], [1.890114, -0.787977, 19.69206]], "positions": [[5.744181, 3.517582, 15.556313], [5.749716, 0.965545, 16.212494], [3.822713, 2.687032, 17.134447], [3.823192, 0.134012, 18.029022], [5.746365, 1.824859, 18.800539], [9.588705, -0.756332, 19.704192], [1.93145, 1.746669, 0.904197], [3.848754, 3.443943, 1.677928], [3.858233, 0.893837, 2.584905], [1.929584, 2.637277, 3.490017], [1.931145, 0.105303, 4.161403], [3.830266, 1.731105, 14.335953], [5.759633, 3.434919, 13.160414], [1.913838, 0.907208, 12.474655], [3.837919, 2.605108, 11.625153], [3.8376, 0.051693, 10.695409], [1.916478, 1.755276, 9.876645], [3.835536, 3.461465, 9.054085], [3.843581, 0.912707, 8.121096], [5.762678, 2.604072, 7.296416], [1.917353, 0.108284, 6.572133], [3.844431, 1.799289, 5.372386], [7.668408, 7.812312, 15.556538], [7.667843, 5.263097, 16.21168], [5.742899, 6.987374, 17.134519], [5.74671, 4.431173, 18.022293], [7.666582, 6.12161, 18.797441], [3.822603, 3.534603, 19.683034], [3.846358, 6.043512, 0.894026], [5.775823, 7.752184, 1.660962], [5.774734, 5.185194, 2.561125], [3.8937, 6.920051, 3.422722], [3.89914, 4.33835, 4.16902], [5.753481, 6.033694, 14.338487], [7.68432, 7.738157, 13.156665], [3.837732, 5.203365, 12.484336], [5.759293, 6.902091, 11.627707], [5.760321, 4.350985, 10.701238], [3.831998, 6.051298, 9.887849], [5.760613, 7.767307, 9.067548], [5.762271, 5.205299, 8.148158], [7.649952, 6.925957, 7.346956], [3.885227, 4.35245, 6.571831], [5.768777, 6.11495, 5.376127], [1.900959, 3.517751, 15.556391], [1.899983, 0.965715, 16.213122], [7.66864, 2.688584, 17.131752], [7.667221, 0.134737, 18.02332], [1.89916, 1.824918, 18.801281], [5.744484, -0.756266, 19.704647], [5.776049, 1.753427, 0.889731], [7.702559, 3.443934, 1.678101], [7.691358, 0.893501, 2.585616], [5.774042, 2.593722, 3.476791], [5.77491, 0.058419, 4.16565], [7.677475, 1.730046, 14.337585], [1.916173, 3.434063, 13.15793], [5.758935, 0.905473, 12.482292], [7.680448, 2.605229, 11.625557], [7.682893, 0.051885, 10.693909], [5.760622, 1.759164, 9.888677], [7.686196, 3.461706, 9.054411], [7.68098, 0.913011, 8.12127], [1.918206, 2.638146, 7.280675], [5.761803, 0.07532, 6.573573], [7.693293, 1.799636, 5.371586], [3.822249, 7.817464, 15.557529], [3.825589, 5.26531, 16.213668], [1.904763, 6.985911, 17.134587], [1.899503, 4.432645, 18.025094], [3.823415, 6.126648, 18.809698], [7.66652, 3.544753, 19.700557], [7.705643, 6.043652, 0.893796], [1.931235, 7.731851, 1.710011], [1.930841, 5.155528, 2.579823], [7.654679, 6.919839, 3.422731], [7.649998, 4.337602, 4.168969], [1.909421, 6.032578, 14.344204], [3.83553, 7.73644, 13.1579], [7.679336, 5.203312, 12.485905], [1.91481, 6.908484, 11.616631], [1.915886, 4.343502, 10.715002], [7.689252, 6.051405, 9.888174], [1.916861, 7.750502, 9.026529], [1.917457, 5.17559, 8.127193], [3.875398, 6.925867, 7.34728], [7.639505, 4.352862, 6.571781], [1.924456, 6.106193, 5.364761]]}}, {"cell": "Σ5(210) tilt boundary with one Cd", "site": "in place of one Ir, 0.3 Å from site 4, 11 neighbours at 2.72–3.04 Å and the next at 3.45", "energy_from_the_grain_eV": -0.775, "k_mesh": [4, 4, 2], "energy_eV": -1047792.6892170713, "stress_GPa": [[3.048, 0.0229, -0.1371], [0.0229, 3.4314, -0.1307], [-0.1371, -0.1307, -1.5832]], "total_site_moment_bohr_magnetons": 0.0, "start_made_by": "relaxation in the learned potential PET-OMat", "start_angstrom": {"symbols": ["Ir", "Ir", "Ir", "Ir", "Ir", "Ir", "Ir", "Ir", "Ir", "Ir", "Ir", "Ir", "Ir", "Ir", "Ir", "Ir", "Ir", "Ir", "Ir", "Ir", "Ir", "Ir", "Ir", "Ir", "Ir", "Ir", "Ir", "Ir", "Ir", "Ir", "Ir", "Ir", "Ir", "Ir", "Ir", "Ir", "Ir", "Ir", "Ir", "Ir", "Ir", "Ir", "Ir", "Ir", "Ir", "Cd", "Ir", "Ir", "Ir", "Ir", "Ir", "Ir", "Ir", "Ir", "Ir", "Ir", "Ir", "Ir", "Ir", "Ir", "Ir", "Ir", "Ir", "Ir", "Ir", "Ir", "Ir", "Ir", "Ir", "Ir", "Ir", "Ir", "Ir", "Ir", "Ir", "Ir", "Ir", "Ir", "Ir", "Ir", "Ir", "Ir", "Ir", "Ir", "Ir", "Ir", "Ir", "Ir"], "cell": [[7.6886, 0.0, 0.0], [0.0, 8.596116, 0.0], [1.890114, -0.787977, 19.69206]], "positions": [[5.749964, 3.43638, 15.571221], [5.748957, 0.902342, 16.214638], [3.818521, 2.643511, 17.155985], [3.830459, 0.053105, 18.03981], [5.749383, 1.753366, 18.807115], [9.592409, -0.819235, 19.699526], [1.935947, 1.678185, 0.920076], [3.857985, 3.370321, 1.692196], [3.857319, 0.826978, 2.604757], [1.935852, 2.546004, 3.520812], [1.934566, -0.016464, 4.172446], [3.944069, 1.825446, 14.253062], [5.754943, 3.54433, 13.138135], [1.91063, 0.977654, 12.45961], [3.829628, 2.689384, 11.598222], [3.828825, 0.132083, 10.676445], [1.911852, 1.840706, 9.855663], [3.836906, 3.545698, 9.028284], [3.835327, 0.982958, 8.10619], [5.75891, 2.681412, 7.258253], [1.910952, 0.158445, 6.571929], [3.841701, 1.819971, 5.414395], [7.577176, 7.674107, 15.563084], [7.654211, 5.194079, 16.240608], [5.749762, 6.925144, 17.210263], [5.749305, 4.353651, 18.039697], [7.67895, 6.041327, 18.826891], [3.823488, 3.468698, 19.726102], [3.858471, 5.972285, 0.928075], [5.775352, 7.672853, 1.690104], [5.77636, 5.121756, 2.60121], [3.856121, 6.844547, 3.517464], [3.859047, 4.278421, 4.175234], [5.751662, 5.990455, 14.348049], [7.683417, 7.853118, 13.168406], [3.829001, 5.290985, 12.467123], [5.755257, 6.988536, 11.612747], [5.755568, 4.436658, 10.683345], [3.833701, 6.136785, 9.872047], [5.756578, 7.841722, 9.033381], [5.757793, 5.281267, 8.111868], [7.68043, 6.976981, 7.263815], [3.832128, 4.462663, 6.572341], [5.764387, 6.119529, 5.410622], [1.904789, 3.566647, 15.552893], [1.90688, 0.860471, 15.914551], [7.679714, 2.642955, 17.156324], [7.666687, 0.052492, 18.04064], [1.904767, 1.750166, 18.818126], [5.748212, -0.818015, 19.733541], [5.78114, 1.678525, 0.92026], [7.702128, 3.371669, 1.70712], [7.701837, 0.821206, 2.590277], [5.776922, 2.546196, 3.520965], [5.783794, -0.01562, 4.172569], [7.562361, 1.826057, 14.253507], [1.9109, 3.500292, 13.160084], [5.754697, 0.96911, 12.416497], [7.680765, 2.689319, 11.598283], [7.683084, 0.132221, 10.676617], [5.755796, 1.83648, 9.852028], [7.675975, 3.544867, 9.029821], [7.679423, 0.982928, 8.106794], [1.913383, 2.680734, 7.263129], [5.755855, 0.15699, 6.572162], [7.686647, 1.818193, 5.40989], [3.922647, 7.671904, 15.563096], [3.846418, 5.193142, 16.240455], [1.905322, 6.896094, 17.131085], [1.904423, 4.336685, 18.059742], [3.819501, 6.041335, 18.826538], [7.673042, 3.468949, 19.726407], [7.702725, 5.975187, 0.941645], [1.94071, 7.672813, 1.689916], [1.938562, 5.121471, 2.600695], [7.70063, 6.846442, 3.516267], [7.703907, 4.280959, 4.170482], [1.906855, 6.064433, 14.375725], [3.826816, 7.853335, 13.168187], [7.680102, 5.291171, 12.46711], [1.91097, 6.996178, 11.610033], [1.911827, 4.433611, 10.692645], [7.678254, 6.136619, 9.87205], [1.912216, 7.837971, 9.028495], [1.912647, 5.277232, 8.120199], [3.836031, 6.97753, 7.264153], [7.679051, 4.461808, 6.570575], [1.919201, 6.119029, 5.413005]]}, "relaxed_by_dft_angstrom": {"symbols": ["Ir", "Ir", "Ir", "Ir", "Ir", "Ir", "Ir", "Ir", "Ir", "Ir", "Ir", "Ir", "Ir", "Ir", "Ir", "Ir", "Ir", "Ir", "Ir", "Ir", "Ir", "Ir", "Ir", "Ir", "Ir", "Ir", "Ir", "Ir", "Ir", "Ir", "Ir", "Ir", "Ir", "Ir", "Ir", "Ir", "Ir", "Ir", "Ir", "Ir", "Ir", "Ir", "Ir", "Ir", "Ir", "Cd", "Ir", "Ir", "Ir", "Ir", "Ir", "Ir", "Ir", "Ir", "Ir", "Ir", "Ir", "Ir", "Ir", "Ir", "Ir", "Ir", "Ir", "Ir", "Ir", "Ir", "Ir", "Ir", "Ir", "Ir", "Ir", "Ir", "Ir", "Ir", "Ir", "Ir", "Ir", "Ir", "Ir", "Ir", "Ir", "Ir", "Ir", "Ir", "Ir", "Ir", "Ir", "Ir"], "cell": [[7.6886, 0.0, 0.0], [0.0, 8.596116, 0.0], [1.890114, -0.787977, 19.69206]], "positions": [[5.748057, 3.427198, 15.578697], [5.747985, 0.889655, 16.213898], [3.816093, 2.620443, 17.147537], [3.827762, 0.036855, 18.035371], [5.745928, 1.741985, 18.809779], [9.590313, -0.833669, 19.70018], [1.930121, 1.663692, 0.912888], [3.85503, 3.352206, 1.685355], [3.853956, 0.817098, 2.600712], [1.933243, 2.534838, 3.522247], [1.933388, -0.033641, 4.17416], [3.952311, 1.841684, 14.258139], [5.757575, 3.553012, 13.133931], [1.913402, 0.997477, 12.452019], [3.834509, 2.704695, 11.597368], [3.83384, 0.147813, 10.675836], [1.915665, 1.858849, 9.855251], [3.840485, 3.562051, 9.026274], [3.838967, 1.000459, 8.099451], [5.761012, 2.695452, 7.260394], [1.913533, 0.177923, 6.571118], [3.845146, 1.824507, 5.423468], [7.573601, 7.650623, 15.562858], [7.656187, 5.180603, 16.233145], [5.747631, 6.905343, 17.20542], [5.746565, 4.343801, 18.039653], [7.675516, 6.021001, 18.824538], [3.822255, 3.454089, 19.726349], [3.855236, 5.954236, 0.931568], [5.772346, 7.658637, 1.685274], [5.774281, 5.111533, 2.603308], [3.852863, 6.831802, 3.523107], [3.855693, 4.263068, 4.177612], [5.751679, 5.978212, 14.361492], [7.696825, 7.872788, 13.171795], [3.828294, 5.303541, 12.472505], [5.758075, 7.003541, 11.62097], [5.758695, 4.458357, 10.682302], [3.837697, 6.154351, 9.873113], [5.759225, 7.858296, 9.029195], [5.760941, 5.298296, 8.109171], [7.684646, 6.991104, 7.264803], [3.837807, 4.476609, 6.571811], [5.766083, 6.129202, 5.419752], [1.901238, 3.559225, 15.55457], [1.906783, 0.857209, 15.896254], [7.678481, 2.619469, 17.147373], [7.665052, 0.036997, 18.036037], [1.90209, 1.730347, 18.813056], [5.745318, -0.835434, 19.732539], [5.780402, 1.663165, 0.912511], [7.69887, 3.359219, 1.711686], [7.699035, 0.809219, 2.588583], [5.77254, 2.536045, 3.522272], [5.777922, -0.029782, 4.173622], [7.555697, 1.843943, 14.26296], [1.914283, 3.521937, 13.158325], [5.757339, 0.98163, 12.430683], [7.680981, 2.704411, 11.597272], [7.684002, 0.148466, 10.676153], [5.75823, 1.852037, 9.856488], [7.678654, 3.56022, 9.028873], [7.682252, 1.001876, 8.102906], [1.91688, 2.694664, 7.263772], [5.762297, 0.172394, 6.572423], [7.685656, 1.828457, 5.426172], [3.922883, 7.648353, 15.563044], [3.839136, 5.179346, 16.231621], [1.903084, 6.887533, 17.133924], [1.902307, 4.316856, 18.059321], [3.81759, 6.021034, 18.824031], [7.669094, 3.453578, 19.726508], [7.699611, 5.958393, 0.938834], [1.937564, 7.659094, 1.685542], [1.934499, 5.110924, 2.603123], [7.696726, 6.83365, 3.518009], [7.700394, 4.263951, 4.174682], [1.907625, 6.078134, 14.380205], [3.820412, 7.872024, 13.171221], [7.686319, 5.304188, 12.473221], [1.913608, 7.014396, 11.602122], [1.914771, 4.451275, 10.688496], [7.68028, 6.153928, 9.874384], [1.915443, 7.853442, 9.027879], [1.91577, 5.295049, 8.114355], [3.837437, 6.989177, 7.263608], [7.681834, 4.479554, 6.571447], [1.920032, 6.12672, 5.421913]]}}, {"cell": "Σ5(210) tilt boundary with one Cd", "site": "in place of one Ir, 0.4 Å from site 5, 11 neighbours at 2.72–3.10 Å and the next at 3.41", "energy_from_the_grain_eV": -0.648, "k_mesh": [4, 4, 2], "energy_eV": -1047792.5629900576, "stress_GPa": [[3.1572, -0.0037, -0.1335], [-0.0037, 3.4779, -0.5776], [-0.1335, -0.5776, -1.5499]], "total_site_moment_bohr_magnetons": 0.0, "start_made_by": "relaxation in the learned potential PET-OMat", "start_angstrom": {"symbols": ["Ir", "Ir", "Ir", "Ir", "Ir", "Ir", "Ir", "Ir", "Ir", "Ir", "Ir", "Ir", "Ir", "Ir", "Ir", "Ir", "Ir", "Ir", "Ir", "Ir", "Ir", "Ir", "Ir", "Ir", "Ir", "Ir", "Ir", "Ir", "Ir", "Ir", "Ir", "Ir", "Ir", "Ir", "Ir", "Ir", "Ir", "Ir", "Ir", "Ir", "Ir", "Ir", "Ir", "Ir", "Ir", "Ir", "Ir", "Ir", "Ir", "Ir", "Ir", "Ir", "Ir", "Ir", "Ir", "Ir", "Ir", "Ir", "Ir", "Ir", "Ir", "Ir", "Ir", "Cd", "Ir", "Ir", "Ir", "Ir", "Ir", "Ir", "Ir", "Ir", "Ir", "Ir", "Ir", "Ir", "Ir", "Ir", "Ir", "Ir", "Ir", "Ir", "Ir", "Ir", "Ir", "Ir", "Ir", "Ir"], "cell": [[7.6886, 0.0, 0.0], [0.0, 8.596116, 0.0], [1.890114, -0.787977, 19.69206]], "positions": [[5.745191, 3.448339, 15.564646], [5.747487, 0.910636, 16.222458], [3.823402, 2.624661, 17.134273], [3.823289, 0.060965, 18.033028], [5.744925, 1.755052, 18.807358], [9.586831, -0.829428, 19.70713], [1.931838, 1.668983, 0.905622], [3.849403, 3.369372, 1.678198], [3.849558, 0.816488, 2.584257], [1.930643, 2.541397, 3.508554], [1.932044, -0.007618, 4.169778], [3.827085, 1.743789, 14.37995], [5.759686, 3.519055, 13.166077], [1.914905, 0.987781, 12.491688], [3.835509, 2.693653, 11.607607], [3.834809, 0.151857, 10.700676], [1.91572, 1.844374, 9.882194], [3.842453, 3.559407, 9.038657], [3.82448, 0.983099, 8.124435], [5.761631, 2.690482, 7.265488], [1.915964, 0.048162, 6.568138], [3.947186, 1.702277, 5.278194], [7.665907, 7.74391, 15.563709], [7.669628, 5.207841, 16.219203], [5.746349, 6.918651, 17.134603], [5.746023, 4.36057, 18.033649], [7.667687, 6.052047, 18.811962], [3.822279, 3.473499, 19.706298], [3.853978, 5.969462, 0.920909], [5.776236, 7.661089, 1.686638], [5.775601, 5.109933, 2.5956], [3.850812, 6.822014, 3.512156], [3.848704, 4.242003, 4.18719], [5.750202, 6.041727, 14.3763], [7.680144, 7.832294, 13.165207], [3.844515, 5.280179, 12.465926], [5.759516, 6.995687, 11.622956], [5.760191, 4.44196, 10.71009], [3.833094, 6.156374, 9.887571], [5.761124, 7.85797, 9.047539], [5.762606, 5.29484, 8.181253], [7.66788, 7.002155, 7.297547], [3.928163, 4.543645, 6.573877], [5.765876, 6.175083, 5.407617], [1.900534, 3.44733, 15.558728], [1.902498, 0.910434, 16.224759], [7.668637, 2.625669, 17.135187], [7.667563, 0.060829, 18.030819], [1.900961, 1.754956, 18.807323], [5.746263, -0.829452, 19.706831], [5.776238, 1.672542, 0.902792], [7.702923, 3.369093, 1.67855], [7.700961, 0.816141, 2.585139], [5.774958, 2.555497, 3.462586], [5.774545, -0.038588, 4.154303], [7.674054, 1.743382, 14.379362], [1.916271, 3.536235, 13.155988], [5.758741, 0.985217, 12.466713], [7.683721, 2.693437, 11.608765], [7.686153, 0.151853, 10.700949], [5.760825, 1.848759, 9.864117], [7.677809, 3.559885, 9.040354], [7.699911, 0.984751, 8.124477], [1.921788, 2.747857, 6.91092], [5.762574, 0.172622, 6.587708], [7.590097, 1.699943, 5.282411], [3.824251, 7.743818, 15.5655], [3.824704, 5.208301, 16.222118], [1.901451, 6.91887, 17.133066], [1.900642, 4.359733, 18.030707], [3.822617, 6.053727, 18.816507], [7.666636, 3.470984, 19.710251], [7.698595, 5.969088, 0.920206], [1.931526, 7.660418, 1.691752], [1.931116, 5.10215, 2.594564], [7.697284, 6.821437, 3.513043], [7.703703, 4.241499, 4.187641], [1.906693, 6.043752, 14.37043], [3.840119, 7.832814, 13.165835], [7.673148, 5.279796, 12.466353], [1.915413, 6.985922, 11.639314], [1.916087, 4.434009, 10.670907], [7.688329, 6.156497, 9.888087], [1.916007, 7.870934, 9.059878], [1.917957, 5.310768, 8.110009], [3.857047, 7.003612, 7.297426], [7.596816, 4.540851, 6.573299], [1.922139, 6.102851, 5.413785]]}, "relaxed_by_dft_angstrom": {"symbols": ["Ir", "Ir", "Ir", "Ir", "Ir", "Ir", "Ir", "Ir", "Ir", "Ir", "Ir", "Ir", "Ir", "Ir", "Ir", "Ir", "Ir", "Ir", "Ir", "Ir", "Ir", "Ir", "Ir", "Ir", "Ir", "Ir", "Ir", "Ir", "Ir", "Ir", "Ir", "Ir", "Ir", "Ir", "Ir", "Ir", "Ir", "Ir", "Ir", "Ir", "Ir", "Ir", "Ir", "Ir", "Ir", "Ir", "Ir", "Ir", "Ir", "Ir", "Ir", "Ir", "Ir", "Ir", "Ir", "Ir", "Ir", "Ir", "Ir", "Ir", "Ir", "Ir", "Ir", "Cd", "Ir", "Ir", "Ir", "Ir", "Ir", "Ir", "Ir", "Ir", "Ir", "Ir", "Ir", "Ir", "Ir", "Ir", "Ir", "Ir", "Ir", "Ir", "Ir", "Ir", "Ir", "Ir", "Ir", "Ir"], "cell": [[7.6886, 0.0, 0.0], [0.0, 8.596116, 0.0], [1.890114, -0.787977, 19.69206]], "positions": [[5.74374, 3.442644, 15.565444], [5.746797, 0.907086, 16.220505], [3.823573, 2.620409, 17.133571], [3.821529, 0.054983, 18.03421], [5.743147, 1.749854, 18.806392], [9.586055, -0.830335, 19.707848], [1.930748, 1.668477, 0.905862], [3.850324, 3.371309, 1.680223], [3.849754, 0.81731, 2.586343], [1.929334, 2.537809, 3.504484], [1.930488, -0.005949, 4.167847], [3.826086, 1.745192, 14.389995], [5.761964, 3.524123, 13.163319], [1.915286, 0.987649, 12.498883], [3.831299, 2.696013, 11.602833], [3.835669, 0.157473, 10.698398], [1.917596, 1.848201, 9.879202], [3.847913, 3.55991, 9.037468], [3.825212, 0.993875, 8.112727], [5.763464, 2.691142, 7.265952], [1.917869, 0.041142, 6.571947], [3.948333, 1.689435, 5.273383], [7.664319, 7.735901, 15.565528], [7.668149, 5.20288, 16.221772], [5.744369, 6.915709, 17.134757], [5.743369, 4.3559, 18.036226], [7.666197, 6.048118, 18.812658], [3.821215, 3.470886, 19.710703], [3.853689, 5.967685, 0.921284], [5.77493, 7.658202, 1.688606], [5.774284, 5.112103, 2.60736], [3.847827, 6.824664, 3.517802], [3.840579, 4.242568, 4.189609], [5.749959, 6.03803, 14.386057], [7.681189, 7.836666, 13.167532], [3.845371, 5.280747, 12.461055], [5.761144, 6.997629, 11.625702], [5.761533, 4.448688, 10.706501], [3.835628, 6.162785, 9.884026], [5.762482, 7.85454, 9.049918], [5.763901, 5.303515, 8.17108], [7.672156, 7.001141, 7.288512], [3.926186, 4.542842, 6.571944], [5.76741, 6.188301, 5.412833], [1.899716, 3.43958, 15.562609], [1.900464, 0.90633, 16.222803], [7.665978, 2.622789, 17.133808], [7.666767, 0.055759, 18.032193], [1.899813, 1.751149, 18.806349], [5.745022, -0.830721, 19.707208], [5.774667, 1.672746, 0.903655], [7.699026, 3.370692, 1.679847], [7.698297, 0.81696, 2.586923], [5.773671, 2.557066, 3.475354], [5.773416, -0.022612, 4.151881], [7.674555, 1.745676, 14.387687], [1.918453, 3.543039, 13.15796], [5.760395, 0.99192, 12.457902], [7.690592, 2.696638, 11.603245], [7.687715, 0.15796, 10.698353], [5.761911, 1.847086, 9.868206], [7.676077, 3.559635, 9.037844], [7.702297, 0.995559, 8.111577], [1.922583, 2.741579, 6.909258], [5.764202, 0.160337, 6.594458], [7.590542, 1.688308, 5.277995], [3.823209, 7.738635, 15.56664], [3.82345, 5.203243, 16.223476], [1.900798, 6.915087, 17.131253], [1.900554, 4.355535, 18.032274], [3.821201, 6.049937, 18.816481], [7.665679, 3.469722, 19.709038], [7.695947, 5.967097, 0.92017], [1.930006, 7.661113, 1.69254], [1.929775, 5.102227, 2.593788], [7.698316, 6.824809, 3.517526], [7.708953, 4.242599, 4.189924], [1.906597, 6.045476, 14.381749], [3.843535, 7.835705, 13.167022], [7.674698, 5.280972, 12.461562], [1.916344, 6.992273, 11.632341], [1.917535, 4.440783, 10.668384], [7.688592, 6.162632, 9.884545], [1.917969, 7.877746, 9.060977], [1.919269, 5.314597, 8.108079], [3.854989, 7.001975, 7.287148], [7.602091, 4.540668, 6.571919], [1.923127, 6.098378, 5.413408]]}}, {"cell": "clean Σ9(221) tilt boundary", "k_mesh": [4, 4, 2], "energy_eV": -1147066.0286513057, "stress_GPa": [[1.8334, -0.0, -0.0], [-0.0, 0.2645, -0.0], [-0.0, -0.0, -0.5815]], "total_site_moment_bohr_magnetons": 0.0, "start_made_by": "relaxation in the learned potential PET-OMat", "start_angstrom": {"symbols": ["Ir", "Ir", "Ir", "Ir", "Ir", "Ir", "Ir", "Ir", "Ir", "Ir", "Ir", "Ir", "Ir", "Ir", "Ir", "Ir", "Ir", "Ir", "Ir", "Ir", "Ir", "Ir", "Ir", "Ir", "Ir", "Ir", "Ir", "Ir", "Ir", "Ir", "Ir", "Ir", "Ir", "Ir", "Ir", "Ir", "Ir", "Ir", "Ir", "Ir", "Ir", "Ir", "Ir", "Ir", "Ir", "Ir", "Ir", "Ir", "Ir", "Ir", "Ir", "Ir", "Ir", "Ir", "Ir", "Ir", "Ir", "Ir", "Ir", "Ir", "Ir", "Ir", "Ir", "Ir", "Ir", "Ir", "Ir", "Ir", "Ir", "Ir", "Ir", "Ir", "Ir", "Ir", "Ir", "Ir", "Ir", "Ir", "Ir", "Ir", "Ir", "Ir", "Ir", "Ir", "Ir", "Ir", "Ir", "Ir", "Ir", "Ir", "Ir", "Ir", "Ir", "Ir", "Ir", "Ir"], "cell": [[8.154992, 0.0, -0.0], [-0.0, 8.154992, -0.0], [0.0, 0.0, 21.099792]], "positions": [[0.678684, 7.547526, 16.382604], [2.037849, 1.568102, 17.001145], [0.678684, 3.905621, 17.550378], [2.037849, 6.122814, 18.220064], [0.678684, 0.233562, 18.90288], [2.037849, 2.520916, 19.515899], [0.678684, 4.768518, 20.141892], [2.037849, 7.015633, 20.797578], [0.678684, 1.164961, 0.329285], [2.037849, 3.412075, 0.98497], [0.678684, 5.659678, 1.610963], [2.037849, 7.947032, 2.223982], [0.678684, 2.05778, 2.906798], [2.037849, 4.274973, 3.576485], [0.678684, 6.612492, 4.125717], [2.037849, 0.633068, 4.744258], [2.037849, 3.47003, 15.294155], [0.678684, 5.645598, 14.675613], [2.037849, 7.983117, 14.126381], [0.678684, 2.045318, 13.456694], [2.037849, 4.311058, 12.773879], [0.678684, 6.598411, 12.160859], [2.037849, 0.691023, 11.534866], [0.678684, 2.938137, 10.879181], [2.037849, 5.242457, 10.247682], [0.678684, 7.489571, 9.591996], [2.037849, 1.582182, 8.966003], [0.678684, 3.869536, 8.352984], [2.037849, 6.135276, 7.670168], [0.678684, 0.197477, 7.000481], [2.037849, 2.534996, 6.451249], [0.678684, 4.710563, 5.832708], [3.397014, 7.547526, 16.382604], [4.75618, 1.568102, 17.001145], [3.397014, 3.905621, 17.550378], [4.75618, 6.122814, 18.220064], [3.397014, 0.233562, 18.90288], [4.75618, 2.520916, 19.515899], [3.397014, 4.768518, 20.141892], [4.75618, 7.015633, 20.797578], [3.397014, 1.164961, 0.329285], [4.75618, 3.412075, 0.98497], [3.397014, 5.659678, 1.610963], [4.75618, 7.947032, 2.223982], [3.397014, 2.05778, 2.906798], [4.75618, 4.274973, 3.576485], [3.397014, 6.612492, 4.125717], [4.75618, 0.633068, 4.744258], [4.75618, 3.47003, 15.294155], [3.397014, 5.645598, 14.675613], [4.75618, 7.983117, 14.126381], [3.397014, 2.045318, 13.456694], [4.75618, 4.311058, 12.773879], [3.397014, 6.598411, 12.160859], [4.75618, 0.691023, 11.534866], [3.397014, 2.938137, 10.879181], [4.75618, 5.242457, 10.247682], [3.397014, 7.489571, 9.591996], [4.75618, 1.582182, 8.966003], [3.397014, 3.869536, 8.352984], [4.75618, 6.135276, 7.670168], [3.397014, 0.197477, 7.000481], [4.75618, 2.534996, 6.451249], [3.397014, 4.710563, 5.832708], [6.115345, 7.547526, 16.382604], [7.47451, 1.568102, 17.001145], [6.115345, 3.905621, 17.550378], [7.47451, 6.122814, 18.220064], [6.115345, 0.233562, 18.90288], [7.47451, 2.520916, 19.515899], [6.115345, 4.768518, 20.141892], [7.47451, 7.015633, 20.797578], [6.115345, 1.164961, 0.329285], [7.47451, 3.412075, 0.98497], [6.115345, 5.659678, 1.610963], [7.47451, 7.947032, 2.223982], [6.115345, 2.05778, 2.906798], [7.47451, 4.274973, 3.576485], [6.115345, 6.612492, 4.125717], [7.47451, 0.633068, 4.744258], [7.47451, 3.47003, 15.294155], [6.115345, 5.645598, 14.675613], [7.47451, 7.983117, 14.126381], [6.115345, 2.045318, 13.456694], [7.47451, 4.311058, 12.773879], [6.115345, 6.598411, 12.160859], [7.47451, 0.691023, 11.534866], [6.115345, 2.938137, 10.879181], [7.47451, 5.242457, 10.247682], [6.115345, 7.489571, 9.591996], [7.47451, 1.582182, 8.966003], [6.115345, 3.869536, 8.352984], [7.47451, 6.135276, 7.670168], [6.115345, 0.197477, 7.000481], [7.47451, 2.534996, 6.451249], [6.115345, 4.710563, 5.832708]]}, "relaxed_by_dft_angstrom": {"symbols": ["Ir", "Ir", "Ir", "Ir", "Ir", "Ir", "Ir", "Ir", "Ir", "Ir", "Ir", "Ir", "Ir", "Ir", "Ir", "Ir", "Ir", "Ir", "Ir", "Ir", "Ir", "Ir", "Ir", "Ir", "Ir", "Ir", "Ir", "Ir", "Ir", "Ir", "Ir", "Ir", "Ir", "Ir", "Ir", "Ir", "Ir", "Ir", "Ir", "Ir", "Ir", "Ir", "Ir", "Ir", "Ir", "Ir", "Ir", "Ir", "Ir", "Ir", "Ir", "Ir", "Ir", "Ir", "Ir", "Ir", "Ir", "Ir", "Ir", "Ir", "Ir", "Ir", "Ir", "Ir", "Ir", "Ir", "Ir", "Ir", "Ir", "Ir", "Ir", "Ir", "Ir", "Ir", "Ir", "Ir", "Ir", "Ir", "Ir", "Ir", "Ir", "Ir", "Ir", "Ir", "Ir", "Ir", "Ir", "Ir", "Ir", "Ir", "Ir", "Ir", "Ir", "Ir", "Ir", "Ir"], "cell": [[8.154992, 0.0, 0.0], [0.0, 8.154992, 0.0], [0.0, 0.0, 21.099792]], "positions": [[0.678684, 7.545888, 16.38492], [2.037849, 1.570684, 17.001406], [0.678684, 3.912919, 17.555837], [2.037849, 6.133328, 18.237597], [0.678684, 0.245421, 18.905398], [2.037849, 2.519576, 19.513213], [0.678684, 4.77002, 20.144828], [2.037849, 7.016906, 20.796733], [0.678684, 1.163688, 0.330129], [2.037849, 3.410573, 0.982035], [0.678684, 5.661018, 1.613649], [2.037849, 7.935173, 2.221464], [0.678684, 2.047265, 2.889265], [2.037849, 4.267675, 3.571025], [0.678684, 6.609909, 4.125457], [2.037849, 0.634706, 4.741943], [2.037849, 3.468392, 15.291839], [0.678684, 5.64818, 14.675353], [2.037849, 7.990415, 14.120921], [0.678684, 2.055832, 13.439161], [2.037849, 4.322917, 12.77136], [0.678684, 6.597072, 12.163545], [2.037849, 0.692524, 11.531931], [0.678684, 2.93941, 10.880025], [2.037849, 5.241184, 10.246837], [0.678684, 7.488069, 9.594932], [2.037849, 1.583522, 8.963317], [0.678684, 3.857677, 8.355502], [2.037849, 6.124761, 7.687701], [0.678684, 0.190179, 7.005941], [2.037849, 2.532413, 6.45151], [0.678684, 4.712202, 5.835024], [3.397014, 7.545888, 16.38492], [4.75618, 1.570684, 17.001406], [3.397014, 3.912919, 17.555837], [4.75618, 6.133328, 18.237597], [3.397014, 0.245421, 18.905398], [4.75618, 2.519576, 19.513213], [3.397014, 4.77002, 20.144828], [4.75618, 7.016906, 20.796733], [3.397014, 1.163688, 0.330129], [4.75618, 3.410573, 0.982035], [3.397014, 5.661018, 1.613649], [4.75618, 7.935173, 2.221464], [3.397014, 2.047265, 2.889265], [4.75618, 4.267675, 3.571025], [3.397014, 6.609909, 4.125457], [4.75618, 0.634706, 4.741943], [4.75618, 3.468392, 15.291839], [3.397014, 5.64818, 14.675353], [4.75618, 7.990415, 14.120921], [3.397014, 2.055832, 13.439161], [4.75618, 4.322917, 12.77136], [3.397014, 6.597072, 12.163545], [4.75618, 0.692524, 11.531931], [3.397014, 2.93941, 10.880025], [4.75618, 5.241184, 10.246837], [3.397014, 7.488069, 9.594932], [4.75618, 1.583522, 8.963317], [3.397014, 3.857677, 8.355502], [4.75618, 6.124761, 7.687701], [3.397014, 0.190179, 7.005941], [4.75618, 2.532413, 6.45151], [3.397014, 4.712202, 5.835024], [6.115345, 7.545888, 16.38492], [7.47451, 1.570684, 17.001406], [6.115345, 3.912919, 17.555837], [7.47451, 6.133328, 18.237597], [6.115345, 0.245421, 18.905398], [7.47451, 2.519576, 19.513213], [6.115345, 4.77002, 20.144828], [7.47451, 7.016906, 20.796733], [6.115345, 1.163688, 0.330129], [7.47451, 3.410573, 0.982035], [6.115345, 5.661018, 1.613649], [7.47451, 7.935173, 2.221464], [6.115345, 2.047265, 2.889265], [7.47451, 4.267675, 3.571025], [6.115345, 6.609909, 4.125457], [7.47451, 0.634706, 4.741943], [7.47451, 3.468392, 15.291839], [6.115345, 5.64818, 14.675353], [7.47451, 7.990415, 14.120921], [6.115345, 2.055832, 13.439161], [7.47451, 4.322917, 12.77136], [6.115345, 6.597072, 12.163545], [7.47451, 0.692524, 11.531931], [6.115345, 2.93941, 10.880025], [7.47451, 5.241184, 10.246837], [6.115345, 7.488069, 9.594932], [7.47451, 1.583522, 8.963317], [6.115345, 3.857677, 8.355502], [7.47451, 6.124761, 7.687701], [6.115345, 0.190179, 7.005941], [7.47451, 2.532413, 6.45151], [6.115345, 4.712202, 5.835024]]}}, {"cell": "Σ9(221) tilt boundary with one Cd", "site": "in place of one Ir, 0.2 Å from site 2, with like sites only 2.72 Å apart, 11 neighbours at 2.59–3.15 Å and the next at 3.65", "energy_from_the_grain_eV": -0.433, "k_mesh": [4, 4, 2], "energy_eV": -1143384.8719059709, "stress_GPa": [[1.1339, -0.0, -0.0], [-0.0, -0.9895, -0.6603], [-0.0, -0.6603, -1.5336]], "total_site_moment_bohr_magnetons": 0.0, "start_made_by": "relaxation in the learned potential PET-OMat", "start_angstrom": {"symbols": ["Ir", "Ir", "Ir", "Ir", "Ir", "Ir", "Ir", "Ir", "Ir", "Ir", "Ir", "Ir", "Ir", "Ir", "Ir", "Ir", "Ir", "Ir", "Ir", "Ir", "Ir", "Ir", "Ir", "Ir", "Ir", "Ir", "Ir", "Ir", "Ir", "Ir", "Ir", "Ir", "Ir", "Ir", "Ir", "Ir", "Ir", "Ir", "Ir", "Ir", "Ir", "Ir", "Ir", "Ir", "Ir", "Ir", "Ir", "Ir", "Ir", "Ir", "Ir", "Ir", "Ir", "Ir", "Ir", "Ir", "Ir", "Ir", "Ir", "Ir", "Ir", "Ir", "Ir", "Ir", "Ir", "Ir", "Ir", "Ir", "Ir", "Ir", "Ir", "Ir", "Ir", "Ir", "Ir", "Ir", "Ir", "Ir", "Ir", "Ir", "Ir", "Cd", "Ir", "Ir", "Ir", "Ir", "Ir", "Ir", "Ir", "Ir", "Ir", "Ir", "Ir", "Ir", "Ir", "Ir"], "cell": [[8.154992, 0.0, 0.0], [0.0, 8.154992, 0.0], [0.0, 0.0, 21.099792]], "positions": [[0.671405, 7.601184, 16.378215], [2.038793, 1.604761, 17.045922], [0.676515, 3.980777, 17.515537], [2.038793, 6.18136, 18.243695], [0.684566, 0.272594, 18.930379], [2.038793, 2.568933, 19.523353], [0.675773, 4.816033, 20.141988], [2.038793, 7.047932, 20.812335], [0.682467, 1.201032, 0.343625], [2.038793, 3.452236, 0.983422], [0.679227, 5.694957, 1.623676], [2.038793, 7.962933, 2.232058], [0.681109, 2.079371, 2.896001], [2.038793, 4.298588, 3.567366], [0.679472, 6.630438, 4.144467], [2.038793, 0.658076, 4.739925], [2.038793, 3.409196, 15.271414], [0.716971, 5.609627, 14.699061], [2.038793, 7.93221, 14.101879], [0.682349, 2.016704, 13.413772], [2.038793, 4.271337, 12.765497], [0.667863, 6.555896, 12.177894], [2.038793, 0.646016, 11.517174], [0.679381, 2.907263, 10.864558], [2.038793, 5.213248, 10.246217], [0.679204, 7.457911, 9.586149], [2.038793, 1.565171, 8.973752], [0.679043, 3.838116, 8.349907], [2.038793, 6.102804, 7.687301], [0.682278, 0.162, 6.993102], [2.038793, 2.5169, 6.463603], [0.68125, 4.693967, 5.830285], [3.406181, 7.601184, 16.378215], [4.732543, 1.63048, 17.094107], [3.401071, 3.980777, 17.515537], [4.766906, 6.184569, 18.226807], [3.39302, 0.272594, 18.930379], [4.752324, 2.569365, 19.545536], [3.401813, 4.816033, 20.141988], [4.75827, 7.050625, 20.809471], [3.395119, 1.201032, 0.343625], [4.755616, 3.450501, 0.994812], [3.398359, 5.694957, 1.623676], [4.756988, 7.964703, 2.229576], [3.396477, 2.079371, 2.896001], [4.756898, 4.298166, 3.572713], [3.398114, 6.630438, 4.144467], [4.75776, 0.657757, 4.740029], [4.731694, 3.33855, 15.269965], [3.360616, 5.609627, 14.699061], [4.736704, 7.971185, 14.101512], [3.395237, 2.016704, 13.413772], [4.750319, 4.289708, 12.74809], [3.409723, 6.555896, 12.177894], [4.757238, 0.651552, 11.51979], [3.398205, 2.907263, 10.864558], [4.758569, 5.217243, 10.242852], [3.398383, 7.457911, 9.586149], [4.756971, 1.557763, 8.95295], [3.398544, 3.838116, 8.349907], [4.75532, 6.099431, 7.684126], [3.395308, 0.162, 6.993102], [4.757134, 2.522016, 6.458593], [3.396337, 4.693967, 5.830285], [6.116289, 7.745586, 16.384221], [7.500035, 1.63048, 17.094107], [6.116289, 3.937889, 17.566313], [7.465672, 6.184569, 18.226807], [6.116289, 0.290788, 18.942035], [7.480254, 2.569365, 19.545536], [6.116289, 4.815434, 20.149855], [7.474308, 7.050625, 20.809471], [6.116289, 1.204333, 0.350108], [7.476962, 3.450501, 0.994812], [6.116289, 5.694912, 1.624249], [7.47559, 7.964703, 2.229576], [6.116289, 2.079218, 2.899812], [7.475681, 4.298166, 3.572713], [6.116289, 6.630299, 4.144741], [7.474818, 0.657757, 4.740029], [7.500885, 3.33855, 15.269965], [6.116289, 5.606155, 14.934946], [7.495874, 7.971185, 14.101512], [6.116289, 2.031451, 13.426612], [7.482259, 4.289708, 12.74809], [6.116289, 6.559381, 12.150076], [7.47534, 0.651552, 11.51979], [6.116289, 2.908864, 10.884756], [7.474009, 5.217243, 10.242852], [6.116289, 7.466656, 9.573526], [7.475607, 1.557763, 8.95295], [6.116289, 3.835508, 8.356057], [7.477258, 6.099431, 7.684126], [6.116289, 0.165886, 7.004508], [7.475444, 2.522016, 6.458593], [6.116289, 4.695508, 5.832331]]}, "relaxed_by_dft_angstrom": {"symbols": ["Ir", "Ir", "Ir", "Ir", "Ir", "Ir", "Ir", "Ir", "Ir", "Ir", "Ir", "Ir", "Ir", "Ir", "Ir", "Ir", "Ir", "Ir", "Ir", "Ir", "Ir", "Ir", "Ir", "Ir", "Ir", "Ir", "Ir", "Ir", "Ir", "Ir", "Ir", "Ir", "Ir", "Ir", "Ir", "Ir", "Ir", "Ir", "Ir", "Ir", "Ir", "Ir", "Ir", "Ir", "Ir", "Ir", "Ir", "Ir", "Ir", "Ir", "Ir", "Ir", "Ir", "Ir", "Ir", "Ir", "Ir", "Ir", "Ir", "Ir", "Ir", "Ir", "Ir", "Ir", "Ir", "Ir", "Ir", "Ir", "Ir", "Ir", "Ir", "Ir", "Ir", "Ir", "Ir", "Ir", "Ir", "Ir", "Ir", "Ir", "Ir", "Cd", "Ir", "Ir", "Ir", "Ir", "Ir", "Ir", "Ir", "Ir", "Ir", "Ir", "Ir", "Ir", "Ir", "Ir"], "cell": [[8.154992, 0.0, 0.0], [0.0, 8.154992, 0.0], [0.0, 0.0, 21.099792]], "positions": [[0.678393, 7.597574, 16.382921], [2.038793, 1.600642, 17.038314], [0.676674, 3.973228, 17.525219], [2.038793, 6.175701, 18.243235], [0.685774, 0.274057, 18.936356], [2.038793, 2.568294, 19.521695], [0.676182, 4.814373, 20.146515], [2.038793, 7.045065, 20.810203], [0.683115, 1.200741, 0.342268], [2.038793, 3.449291, 0.985846], [0.679248, 5.694749, 1.624454], [2.038793, 7.966622, 2.231412], [0.680179, 2.081602, 2.899025], [2.038793, 4.302328, 3.566876], [0.679775, 6.631091, 4.14261], [2.038793, 0.657762, 4.739528], [2.038793, 3.41656, 15.278227], [0.721115, 5.617196, 14.690531], [2.038793, 7.934201, 14.10987], [0.676929, 2.018387, 13.417592], [2.038793, 4.262802, 12.767236], [0.667248, 6.55678, 12.174245], [2.038793, 0.64587, 11.52514], [0.683018, 2.906433, 10.863871], [2.038793, 5.216009, 10.245742], [0.677806, 7.459998, 9.590297], [2.038793, 1.562577, 8.971494], [0.68055, 3.839376, 8.35147], [2.038793, 6.105071, 7.687939], [0.683585, 0.160898, 6.989479], [2.038793, 2.518358, 6.460195], [0.680359, 4.695245, 5.830309], [3.399193, 7.597574, 16.382921], [4.731736, 1.621108, 17.074823], [3.400912, 3.973228, 17.525219], [4.763629, 6.178988, 18.229062], [3.391812, 0.274057, 18.936356], [4.752443, 2.566965, 19.543681], [3.401404, 4.814373, 20.146515], [4.761168, 7.051784, 20.809232], [3.394471, 1.200741, 0.342268], [4.756393, 3.449137, 0.994263], [3.398338, 5.694749, 1.624454], [4.757069, 7.969052, 2.231301], [3.397408, 2.081602, 2.899025], [4.757955, 4.301807, 3.569805], [3.397811, 6.631091, 4.14261], [4.756755, 0.657506, 4.742482], [4.734641, 3.351412, 15.278999], [3.356471, 5.617196, 14.690531], [4.741643, 7.970736, 14.113216], [3.400657, 2.018387, 13.417592], [4.749355, 4.28123, 12.744873], [3.410339, 6.55678, 12.174245], [4.756503, 0.657528, 11.521775], [3.394568, 2.906433, 10.863871], [4.761278, 5.218627, 10.243165], [3.39978, 7.459998, 9.590297], [4.756917, 1.557877, 8.952813], [3.397036, 3.839376, 8.35147], [4.75329, 6.102934, 7.679039], [3.394001, 0.160898, 6.989479], [4.758056, 2.523736, 6.461168], [3.397227, 4.695245, 5.830309], [6.116289, 7.711711, 16.393451], [7.500843, 1.621108, 17.074823], [6.116289, 3.937864, 17.563335], [7.46895, 6.178988, 18.229062], [6.116289, 0.294028, 18.933312], [7.480135, 2.566965, 19.543681], [6.116289, 4.811349, 20.148038], [7.47141, 7.051784, 20.809232], [6.116289, 1.202409, 0.347084], [7.476185, 3.449137, 0.994263], [6.116289, 5.693464, 1.624137], [7.47551, 7.969052, 2.231301], [6.116289, 2.0803, 2.903802], [7.474624, 4.301807, 3.569805], [6.116289, 6.630093, 4.14123], [7.475823, 0.657506, 4.742482], [7.497937, 3.351412, 15.278999], [6.116289, 5.604311, 14.891096], [7.490935, 7.970736, 14.113216], [6.116289, 2.030218, 13.437358], [7.483224, 4.28123, 12.744873], [6.116289, 6.569468, 12.143182], [7.476075, 0.657528, 11.521775], [6.116289, 2.908049, 10.881498], [7.4713, 5.218627, 10.243165], [6.116289, 7.472588, 9.572548], [7.475662, 1.557877, 8.952813], [6.116289, 3.840179, 8.360143], [7.479288, 6.102934, 7.679039], [6.116289, 0.168714, 7.006719], [7.474522, 2.523736, 6.461168], [6.116289, 4.69633, 5.834546]]}}, {"cell": "Σ9(221) tilt boundary with one Cd", "site": "in place of one Ir, 0.2 Å from site 3, with like sites only 2.72 Å apart, 12 neighbours at 2.71–3.19 Å and the next at 3.62", "energy_from_the_grain_eV": -0.402, "k_mesh": [4, 4, 2], "energy_eV": -1143384.8359269875, "stress_GPa": [[0.7138, -0.0, -0.0], [-0.0, -0.439, 0.7052], [-0.0, 0.7052, -1.797]], "total_site_moment_bohr_magnetons": 0.0, "start_made_by": "relaxation in the learned potential PET-OMat", "start_angstrom": {"symbols": ["Ir", "Ir", "Ir", "Ir", "Ir", "Ir", "Ir", "Ir", "Ir", "Ir", "Ir", "Ir", "Ir", "Ir", "Ir", "Ir", "Ir", "Ir", "Cd", "Ir", "Ir", "Ir", "Ir", "Ir", "Ir", "Ir", "Ir", "Ir", "Ir", "Ir", "Ir", "Ir", "Ir", "Ir", "Ir", "Ir", "Ir", "Ir", "Ir", "Ir", "Ir", "Ir", "Ir", "Ir", "Ir", "Ir", "Ir", "Ir", "Ir", "Ir", "Ir", "Ir", "Ir", "Ir", "Ir", "Ir", "Ir", "Ir", "Ir", "Ir", "Ir", "Ir", "Ir", "Ir", "Ir", "Ir", "Ir", "Ir", "Ir", "Ir", "Ir", "Ir", "Ir", "Ir", "Ir", "Ir", "Ir", "Ir", "Ir", "Ir", "Ir", "Ir", "Ir", "Ir", "Ir", "Ir", "Ir", "Ir", "Ir", "Ir", "Ir", "Ir", "Ir", "Ir", "Ir", "Ir"], "cell": [[8.154992, 0.0, 0.0], [0.0, 8.154992, 0.0], [0.0, 0.0, 21.099792]], "positions": [[0.638106, 7.447991, 16.450665], [2.038793, 1.518847, 17.011957], [0.68221, 3.861486, 17.577104], [2.038793, 6.099596, 18.252913], [0.681359, 0.224028, 18.929564], [2.038793, 2.486991, 19.537387], [0.680713, 4.734236, 20.165928], [2.038793, 6.988841, 20.807938], [0.677689, 1.139734, 0.347771], [2.038793, 3.38589, 0.996225], [0.679183, 5.637824, 1.621976], [2.038793, 7.91504, 2.229253], [0.680183, 2.027842, 2.90221], [2.038793, 4.245631, 3.584133], [0.679244, 6.601279, 4.121655], [2.038793, 0.621565, 4.749563], [2.038793, 3.456904, 15.294274], [0.673842, 5.64264, 14.681146], [2.038793, 8.166864, 14.226837], [0.626994, 2.165019, 13.370338], [2.038793, 4.370206, 12.769557], [0.675526, 6.636008, 12.155749], [2.038793, 0.743785, 11.483943], [0.67862, 2.985374, 10.858699], [2.038793, 5.279082, 10.24591], [0.677467, 7.522159, 9.593978], [2.038793, 1.622761, 8.949154], [0.67976, 3.890846, 8.340832], [2.038793, 6.153999, 7.688588], [0.67918, 0.219364, 7.012261], [2.038793, 2.549708, 6.446396], [0.680716, 4.73372, 5.835626], [3.43948, 7.447991, 16.450665], [4.750596, 1.53086, 16.968764], [3.395376, 3.861486, 17.577104], [4.761729, 6.084062, 18.277209], [3.396227, 0.224028, 18.929564], [4.756407, 2.484744, 19.517818], [3.396873, 4.734236, 20.165928], [4.759104, 6.992976, 20.813655], [3.399897, 1.139734, 0.347771], [4.758201, 3.383222, 0.997019], [3.398403, 5.637824, 1.621976], [4.757599, 7.91661, 2.230964], [3.397403, 2.027842, 2.90221], [4.757265, 4.24385, 3.585679], [3.398342, 6.601279, 4.121655], [4.758684, 0.620469, 4.751669], [4.755483, 3.492721, 15.303536], [3.403744, 5.64264, 14.681146], [4.801873, 8.042839, 14.146249], [3.450592, 2.165019, 13.370338], [4.766444, 4.38651, 12.752401], [3.40206, 6.636008, 12.155749], [4.745628, 0.72974, 11.532634], [3.398966, 2.985374, 10.858699], [4.762114, 5.275219, 10.22922], [3.400119, 7.522159, 9.593978], [4.758224, 1.617804, 8.956907], [3.397826, 3.890846, 8.340832], [4.75598, 6.153917, 7.678265], [3.398406, 0.219364, 7.012261], [4.75841, 2.553648, 6.438537], [3.39687, 4.73372, 5.835626], [6.116289, 7.498354, 16.41279], [7.481982, 1.53086, 16.968764], [6.116289, 3.868516, 17.580324], [7.470849, 6.084062, 18.277209], [6.116289, 0.221281, 18.915368], [7.476171, 2.484744, 19.517818], [6.116289, 4.739986, 20.157506], [7.473474, 6.992976, 20.813655], [6.116289, 1.139844, 0.339642], [7.474377, 3.383222, 0.997019], [6.116289, 5.634391, 1.624692], [7.474979, 7.91661, 2.230964], [6.116289, 2.028593, 2.897204], [7.475313, 4.24385, 3.585679], [6.116289, 6.599584, 4.123562], [7.473894, 0.620469, 4.751669], [7.477095, 3.492721, 15.303536], [6.116289, 5.677638, 14.657411], [7.430705, 8.042839, 14.146249], [6.116289, 2.092462, 13.444982], [7.466134, 4.38651, 12.752401], [6.116289, 6.638501, 12.162589], [7.486951, 0.72974, 11.532634], [6.116289, 2.969327, 10.871471], [7.470464, 5.275219, 10.22922], [6.116289, 7.522871, 9.588512], [7.474354, 1.617804, 8.956907], [6.116289, 3.89428, 8.359593], [7.476598, 6.153917, 7.678265], [6.116289, 0.222016, 7.016155], [7.474168, 2.553648, 6.438537], [6.116289, 4.731702, 5.840257]]}, "relaxed_by_dft_angstrom": {"symbols": ["Ir", "Ir", "Ir", "Ir", "Ir", "Ir", "Ir", "Ir", "Ir", "Ir", "Ir", "Ir", "Ir", "Ir", "Ir", "Ir", "Ir", "Ir", "Cd", "Ir", "Ir", "Ir", "Ir", "Ir", "Ir", "Ir", "Ir", "Ir", "Ir", "Ir", "Ir", "Ir", "Ir", "Ir", "Ir", "Ir", "Ir", "Ir", "Ir", "Ir", "Ir", "Ir", "Ir", "Ir", "Ir", "Ir", "Ir", "Ir", "Ir", "Ir", "Ir", "Ir", "Ir", "Ir", "Ir", "Ir", "Ir", "Ir", "Ir", "Ir", "Ir", "Ir", "Ir", "Ir", "Ir", "Ir", "Ir", "Ir", "Ir", "Ir", "Ir", "Ir", "Ir", "Ir", "Ir", "Ir", "Ir", "Ir", "Ir", "Ir", "Ir", "Ir", "Ir", "Ir", "Ir", "Ir", "Ir", "Ir", "Ir", "Ir", "Ir", "Ir", "Ir", "Ir", "Ir", "Ir"], "cell": [[8.154992, 0.0, 0.0], [0.0, 8.154992, 0.0], [0.0, 0.0, 21.099792]], "positions": [[0.650665, 7.461149, 16.442528], [2.038793, 1.522247, 17.022906], [0.68471, 3.861128, 17.575218], [2.038793, 6.091783, 18.246299], [0.677476, 0.216111, 18.922556], [2.038793, 2.487088, 19.537882], [0.678699, 4.731957, 20.164294], [2.038793, 6.986307, 20.80468], [0.678701, 1.138836, 0.346099], [2.038793, 3.383507, 0.995714], [0.679034, 5.634835, 1.621287], [2.038793, 7.913191, 2.225599], [0.681473, 2.022488, 2.905666], [2.038793, 4.240519, 3.587571], [0.679682, 6.597978, 4.117024], [2.038793, 0.614681, 4.751671], [2.038793, 3.458882, 15.290621], [0.672053, 5.643234, 14.690502], [2.038793, 8.15607, 14.214082], [0.628368, 2.157549, 13.384297], [2.038793, 4.375989, 12.766238], [0.672651, 6.639223, 12.155666], [2.038793, 0.746785, 11.479498], [0.68225, 2.988205, 10.8633], [2.038793, 5.282512, 10.247675], [0.678201, 7.524257, 9.593536], [2.038793, 1.628057, 8.943881], [0.678108, 3.89831, 8.342382], [2.038793, 6.160506, 7.689621], [0.679316, 0.229087, 7.016996], [2.038793, 2.554169, 6.444773], [0.681044, 4.741907, 5.838925], [3.426921, 7.461149, 16.442528], [4.755702, 1.527755, 16.973866], [3.392876, 3.861128, 17.575218], [4.762434, 6.081156, 18.265875], [3.40011, 0.216111, 18.922556], [4.756464, 2.481475, 19.518677], [3.398887, 4.731957, 20.164294], [4.758897, 6.988671, 20.812999], [3.398885, 1.138836, 0.346099], [4.75735, 3.381578, 0.996894], [3.398552, 5.634835, 1.621287], [4.758147, 7.915199, 2.228091], [3.396113, 2.022488, 2.905666], [4.756969, 4.239247, 3.588362], [3.397904, 6.597978, 4.117024], [4.76041, 0.612455, 4.75311], [4.754034, 3.492083, 15.304284], [3.405533, 5.643234, 14.690502], [4.798009, 8.048515, 14.151501], [3.449218, 2.157549, 13.384297], [4.764903, 4.385565, 12.754938], [3.404935, 6.639223, 12.155666], [4.747285, 0.731355, 11.535404], [3.395336, 2.988205, 10.8633], [4.76144, 5.275288, 10.230225], [3.399385, 7.524257, 9.593536], [4.757143, 1.623872, 8.958408], [3.399478, 3.89831, 8.342382], [4.757597, 6.161667, 7.675146], [3.39827, 0.229087, 7.016996], [4.755479, 2.556552, 6.437003], [3.396542, 4.741907, 5.838925], [6.116289, 7.496338, 16.409318], [7.476876, 1.527755, 16.973866], [6.116289, 3.860113, 17.585005], [7.470144, 6.081156, 18.265875], [6.116289, 0.213473, 18.916014], [7.476114, 2.481475, 19.518677], [6.116289, 4.737718, 20.150089], [7.473681, 6.988671, 20.812999], [6.116289, 1.138614, 0.341325], [7.475228, 3.381578, 0.996894], [6.116289, 5.628461, 1.623359], [7.474431, 7.915199, 2.228091], [6.116289, 2.024142, 2.896839], [7.475609, 4.239247, 3.588362], [6.116289, 6.593639, 4.116787], [7.472168, 0.612455, 4.75311], [7.478544, 3.492083, 15.304284], [6.116289, 5.671116, 14.660101], [7.43457, 8.048515, 14.151501], [6.116289, 2.095858, 13.441215], [7.467675, 4.385565, 12.754938], [6.116289, 6.635394, 12.15802], [7.485293, 0.731355, 11.535404], [6.116289, 2.969162, 10.873066], [7.471138, 5.275288, 10.230225], [6.116289, 7.530872, 9.590001], [7.475435, 1.623872, 8.958408], [6.116289, 3.902018, 8.357998], [7.474981, 6.161667, 7.675146], [6.116289, 0.231426, 7.019348], [7.477099, 2.556552, 6.437003], [6.116289, 4.734527, 5.840826]]}}, {"cell": "Σ9(221) tilt boundary with one Cd", "site": "in place of one Ir, 0.2 Å from site 4, with like sites only 2.72 Å apart, 11 neighbours at 2.71–2.92 Å and the next at 3.68", "energy_from_the_grain_eV": -0.346, "k_mesh": [4, 4, 2], "energy_eV": -1143384.7871336476, "stress_GPa": [[0.6098, -0.0, -0.0], [-0.0, -1.1879, 0.0543], [-0.0, 0.0543, -1.4392]], "total_site_moment_bohr_magnetons": 0.0, "start_made_by": "relaxation in the learned potential PET-OMat", "start_angstrom": {"symbols": ["Ir", "Ir", "Ir", "Ir", "Ir", "Ir", "Ir", "Ir", "Ir", "Ir", "Ir", "Ir", "Ir", "Ir", "Ir", "Ir", "Ir", "Ir", "Ir", "Ir", "Ir", "Ir", "Ir", "Ir", "Ir", "Ir", "Ir", "Ir", "Cd", "Ir", "Ir", "Ir", "Ir", "Ir", "Ir", "Ir", "Ir", "Ir", "Ir", "Ir", "Ir", "Ir", "Ir", "Ir", "Ir", "Ir", "Ir", "Ir", "Ir", "Ir", "Ir", "Ir", "Ir", "Ir", "Ir", "Ir", "Ir", "Ir", "Ir", "Ir", "Ir", "Ir", "Ir", "Ir", "Ir", "Ir", "Ir", "Ir", "Ir", "Ir", "Ir", "Ir", "Ir", "Ir", "Ir", "Ir", "Ir", "Ir", "Ir", "Ir", "Ir", "Ir", "Ir", "Ir", "Ir", "Ir", "Ir", "Ir", "Ir", "Ir", "Ir", "Ir", "Ir", "Ir", "Ir", "Ir"], "cell": [[8.154992, 0.0, 0.0], [0.0, 8.154992, 0.0], [0.0, 0.0, 21.099792]], "positions": [[0.680355, 7.554812, 16.393702], [2.038793, 1.578606, 17.004055], [0.679929, 3.922174, 17.559586], [2.038793, 6.144409, 18.24397], [0.679993, 0.258612, 18.907868], [2.038793, 2.530043, 19.514363], [0.679769, 4.780103, 20.14608], [2.038793, 7.032664, 20.79721], [0.680383, 1.173456, 0.33393], [2.038793, 3.421073, 0.981712], [0.681883, 5.680763, 1.603212], [2.038793, 7.944906, 2.234151], [0.680336, 2.056276, 2.891075], [2.038793, 4.28585, 3.542825], [0.68113, 6.614664, 4.135638], [2.038793, 0.642037, 4.762126], [2.038793, 3.473093, 15.297422], [0.678575, 5.652717, 14.695043], [2.038793, 7.98877, 14.129699], [0.679701, 2.053951, 13.458513], [2.038793, 4.319358, 12.798309], [0.679991, 6.595283, 12.175045], [2.038793, 0.691363, 11.542749], [0.679908, 2.94324, 10.900987], [2.038793, 5.232465, 10.2755], [0.666682, 7.48904, 9.626258], [2.038793, 1.569856, 8.982121], [0.665534, 3.831808, 8.376194], [2.038793, 6.162044, 7.505299], [0.639122, 0.276934, 7.037391], [2.038793, 2.533217, 6.492118], [0.647589, 4.608036, 5.7666], [3.397231, 7.554812, 16.393702], [4.757512, 1.577422, 17.002578], [3.397657, 3.922174, 17.559586], [4.756853, 6.14346, 18.242825], [3.397593, 0.258612, 18.907868], [4.756952, 2.529241, 19.514518], [3.397817, 4.780103, 20.14608], [4.75763, 7.031323, 20.794171], [3.397203, 1.173456, 0.33393], [4.756133, 3.418935, 0.980019], [3.395703, 5.680763, 1.603212], [4.755667, 7.943989, 2.224008], [3.39725, 2.056276, 2.891075], [4.767577, 4.294433, 3.529584], [3.396456, 6.614664, 4.135638], [4.758997, 0.644946, 4.740226], [4.760611, 3.473107, 15.300155], [3.399012, 5.652717, 14.695043], [4.756275, 7.991201, 14.136216], [3.397885, 2.053951, 13.458513], [4.755778, 4.328694, 12.788411], [3.397595, 6.595283, 12.175045], [4.756954, 0.689388, 11.55069], [3.397678, 2.94324, 10.900987], [4.742129, 5.242197, 10.250854], [3.410905, 7.48904, 9.626258], [4.762455, 1.583406, 8.99603], [3.412052, 3.831808, 8.376194], [4.805797, 6.10502, 7.700972], [3.438464, 0.276934, 7.037391], [4.781045, 2.515841, 6.48296], [3.429997, 4.608036, 5.7666], [6.116289, 7.552928, 16.392983], [7.475066, 1.577422, 17.002578], [6.116289, 3.922134, 17.560936], [7.475725, 6.14346, 18.242825], [6.116289, 0.257487, 18.907791], [7.475627, 2.529241, 19.514518], [6.116289, 4.780037, 20.146651], [7.474948, 7.031323, 20.794171], [6.116289, 1.172485, 0.332918], [7.476445, 3.418935, 0.980019], [6.116289, 5.678472, 1.60856], [7.476911, 7.943989, 2.224008], [6.116289, 2.058822, 2.888291], [7.465001, 4.294433, 3.529584], [6.116289, 6.616228, 4.133249], [7.473582, 0.644946, 4.740226], [7.471968, 3.473107, 15.300155], [6.116289, 5.652152, 14.686349], [7.476303, 7.991201, 14.136216], [6.116289, 2.050234, 13.434626], [7.4768, 4.328694, 12.788411], [6.116289, 6.596192, 12.175754], [7.475625, 0.689388, 11.55069], [6.116289, 2.947857, 10.906347], [7.490449, 5.242197, 10.250854], [6.116289, 7.49777, 9.596196], [7.470124, 1.583406, 8.99603], [6.116289, 3.858387, 8.379195], [7.426781, 6.10502, 7.700972], [6.116289, 0.158602, 6.992681], [7.451534, 2.515841, 6.48296], [6.116289, 4.684059, 5.829349]]}, "relaxed_by_dft_angstrom": {"symbols": ["Ir", "Ir", "Ir", "Ir", "Ir", "Ir", "Ir", "Ir", "Ir", "Ir", "Ir", "Ir", "Ir", "Ir", "Ir", "Ir", "Ir", "Ir", "Ir", "Ir", "Ir", "Ir", "Ir", "Ir", "Ir", "Ir", "Ir", "Ir", "Cd", "Ir", "Ir", "Ir", "Ir", "Ir", "Ir", "Ir", "Ir", "Ir", "Ir", "Ir", "Ir", "Ir", "Ir", "Ir", "Ir", "Ir", "Ir", "Ir", "Ir", "Ir", "Ir", "Ir", "Ir", "Ir", "Ir", "Ir", "Ir", "Ir", "Ir", "Ir", "Ir", "Ir", "Ir", "Ir", "Ir", "Ir", "Ir", "Ir", "Ir", "Ir", "Ir", "Ir", "Ir", "Ir", "Ir", "Ir", "Ir", "Ir", "Ir", "Ir", "Ir", "Ir", "Ir", "Ir", "Ir", "Ir", "Ir", "Ir", "Ir", "Ir", "Ir", "Ir", "Ir", "Ir", "Ir", "Ir"], "cell": [[8.154992, 0.0, 0.0], [0.0, 8.154992, 0.0], [0.0, 0.0, 21.099792]], "positions": [[0.680585, 7.558517, 16.393204], [2.038793, 1.580714, 17.010763], [0.678025, 3.92675, 17.554471], [2.038793, 6.14294, 18.241619], [0.68152, 0.256316, 18.909188], [2.038793, 2.533441, 19.516525], [0.679146, 4.77958, 20.14758], [2.038793, 7.030093, 20.798354], [0.680429, 1.173905, 0.332132], [2.038793, 3.419747, 0.984893], [0.6824, 5.679134, 1.605866], [2.038793, 7.950605, 2.230952], [0.679294, 2.053693, 2.896623], [2.038793, 4.280677, 3.555139], [0.678259, 6.611896, 4.12967], [2.038793, 0.638704, 4.756523], [2.038793, 3.466829, 15.296647], [0.678001, 5.647898, 14.698355], [2.038793, 7.976121, 14.121584], [0.67895, 2.049865, 13.460913], [2.038793, 4.313723, 12.807639], [0.682425, 6.594715, 12.172438], [2.038793, 0.693147, 11.543831], [0.681919, 2.943017, 10.896277], [2.038793, 5.231102, 10.279871], [0.66885, 7.485668, 9.618006], [2.038793, 1.566823, 8.980015], [0.668441, 3.833932, 8.373024], [2.038793, 6.167493, 7.515602], [0.647679, 0.281365, 7.028421], [2.038793, 2.537589, 6.479163], [0.648321, 4.626015, 5.778144], [3.397001, 7.558517, 16.393204], [4.756492, 1.578169, 17.00738], [3.399561, 3.92675, 17.554471], [4.755651, 6.142341, 18.241606], [3.396066, 0.256316, 18.909188], [4.756523, 2.530663, 19.515277], [3.39844, 4.77958, 20.14758], [4.758243, 7.028893, 20.795932], [3.397157, 1.173905, 0.332132], [4.755329, 3.41748, 0.983102], [3.395186, 5.679134, 1.605866], [4.757505, 7.948665, 2.220766], [3.398293, 2.053693, 2.896623], [4.759814, 4.293424, 3.537095], [3.399327, 6.611896, 4.12967], [4.757995, 0.63945, 4.743069], [4.763752, 3.467413, 15.29801], [3.399585, 5.647898, 14.698355], [4.755006, 7.987034, 14.13582], [3.398636, 2.049865, 13.460913], [4.75502, 4.326046, 12.786989], [3.395161, 6.594715, 12.172438], [4.758249, 0.689372, 11.552825], [3.395667, 2.943017, 10.896277], [4.744364, 5.242874, 10.247153], [3.408736, 7.485668, 9.618006], [4.763016, 1.584066, 8.999828], [3.409145, 3.833932, 8.373024], [4.811031, 6.109431, 7.69464], [3.429907, 0.281365, 7.028421], [4.779755, 2.516311, 6.485229], [3.429266, 4.626015, 5.778144], [6.116289, 7.553108, 16.394133], [7.476086, 1.578169, 17.00738], [6.116289, 3.924499, 17.55815], [7.476927, 6.142341, 18.241606], [6.116289, 0.254976, 18.909998], [7.476055, 2.530663, 19.515277], [6.116289, 4.781028, 20.147515], [7.474335, 7.028893, 20.795932], [6.116289, 1.176525, 0.330078], [7.47725, 3.41748, 0.983102], [6.116289, 5.671748, 1.613981], [7.475073, 7.948665, 2.220766], [6.116289, 2.059255, 2.893369], [7.472764, 4.293424, 3.537095], [6.116289, 6.62049, 4.130185], [7.474583, 0.63945, 4.743069], [7.468826, 3.467413, 15.29801], [6.116289, 5.650684, 14.684133], [7.477572, 7.987034, 14.13582], [6.116289, 2.046152, 13.435414], [7.477558, 4.326046, 12.786989], [6.116289, 6.593285, 12.173424], [7.474329, 0.689372, 11.552825], [6.116289, 2.954139, 10.903305], [7.488214, 5.242874, 10.247153], [6.116289, 7.504748, 9.593585], [7.469562, 1.584066, 8.999828], [6.116289, 3.860863, 8.371404], [7.421547, 6.109431, 7.69464], [6.116289, 0.161226, 6.994689], [7.452823, 2.516311, 6.485229], [6.116289, 4.692276, 5.827628]]}}, {"cell": "clean Σ5(100) twist boundary", "k_mesh": [4, 4, 2], "energy_eV": -1194859.4701847893, "stress_GPa": [[1.1588, 0.0, -0.0], [0.0, 1.1588, -0.0], [-0.0, -0.0, -0.0754]], "total_site_moment_bohr_magnetons": 0.0, "start_made_by": "relaxation in the learned potential PET-OMat", "start_angstrom": {"symbols": ["Ir", "Ir", "Ir", "Ir", "Ir", "Ir", "Ir", "Ir", "Ir", "Ir", "Ir", "Ir", "Ir", "Ir", "Ir", "Ir", "Ir", "Ir", "Ir", "Ir", "Ir", "Ir", "Ir", "Ir", "Ir", "Ir", "Ir", "Ir", "Ir", "Ir", "Ir", "Ir", "Ir", "Ir", "Ir", "Ir", "Ir", "Ir", "Ir", "Ir", "Ir", "Ir", "Ir", "Ir", "Ir", "Ir", "Ir", "Ir", "Ir", "Ir", "Ir", "Ir", "Ir", "Ir", "Ir", "Ir", "Ir", "Ir", "Ir", "Ir", "Ir", "Ir", "Ir", "Ir", "Ir", "Ir", "Ir", "Ir", "Ir", "Ir", "Ir", "Ir", "Ir", "Ir", "Ir", "Ir", "Ir", "Ir", "Ir", "Ir", "Ir", "Ir", "Ir", "Ir", "Ir", "Ir", "Ir", "Ir", "Ir", "Ir", "Ir", "Ir", "Ir", "Ir", "Ir", "Ir", "Ir", "Ir", "Ir", "Ir"], "cell": [[8.154992, -2.718331, 0.0], [2.718331, 8.154992, 0.0], [0.0, 0.0, 19.742347]], "positions": [[7.869283, 2.595822, 15.988412], [2.447901, 2.577723, 15.988412], [2.449311, 5.312743, 15.67118], [10.605713, 5.329432, 15.988412], [7.902661, -0.125328, 15.988412], [9.24627, 3.935602, 17.812352], [3.807344, 3.971553, 17.812352], [6.508831, 1.234114, 17.812352], [1.090146, 1.235247, 17.849702], [9.263113, 1.236379, 17.812352], [10.581943, 5.308382, 0.010557], [7.881611, -0.101558, 0.010557], [7.890333, 2.572052, 0.010557], [2.471671, 2.598773, 0.010557], [2.449311, 5.312743, 0.010557], [1.090146, 1.235247, 1.913758], [9.263113, 1.236379, 1.951109], [9.24627, 3.935602, 1.951109], [3.807344, 3.971553, 1.951109], [6.508831, 1.234114, 1.951109], [2.447901, 2.577723, 3.775049], [2.449311, 5.312743, 4.09228], [5.169051, 2.611102, 3.775049], [7.902661, -0.125328, 3.775049], [7.869283, 2.595822, 3.775049], [8.715669, 2.313693, 13.646222], [2.73003, 3.424109, 13.646222], [10.323584, 4.483046, 13.646222], [7.056275, 0.1568, 13.646222], [1.090146, 1.235247, 13.963454], [2.449311, 5.312743, 11.784931], [4.635667, 3.695446, 11.822282], [6.784939, 2.062438, 11.822282], [8.987006, 0.408056, 11.822282], [8.417947, 4.211709, 11.822282], [7.087378, 0.163186, 9.88173], [1.090146, 1.235247, 9.88173], [8.684567, 2.307308, 9.88173], [2.736415, 3.393007, 9.88173], [10.317198, 4.514148, 9.88173], [8.987006, 0.408056, 7.941179], [2.981285, 1.493379, 7.941179], [2.449311, 5.312743, 7.978529], [4.635667, 3.695446, 7.941179], [6.784939, 2.062438, 7.941179], [2.73003, 3.424109, 6.117239], [10.323584, 4.483046, 6.117239], [7.056275, 0.1568, 6.117239], [1.090146, 1.235247, 5.800007], [8.715669, 2.313693, 6.117239], [2.432621, -0.122508, 15.988412], [7.884562, 5.296053, 15.988412], [5.167641, -0.123918, 15.67118], [5.169051, 2.611102, 15.988412], [5.184331, 5.311333, 15.988412], [3.809609, 1.217271, 17.812352], [6.525674, -1.465108, 17.812352], [3.7905, 6.670776, 17.812352], [6.526807, 3.953578, 17.849702], [6.544783, 6.673041, 17.812352], [5.145281, 2.590051, 0.010557], [5.163281, 5.335103, 0.010557], [2.453672, -0.146278, 0.010557], [7.908332, 5.317104, 0.010557], [5.167641, -0.123918, 0.010557], [6.526807, 3.953578, 1.913758], [6.544783, 6.673041, 1.951109], [3.809609, 1.217271, 1.951109], [6.525674, -1.465108, 1.951109], [3.7905, 6.670776, 1.951109], [7.884562, 5.296053, 3.775049], [5.167641, -0.123918, 4.09228], [10.605713, 5.329432, 3.775049], [5.184331, 5.311333, 3.775049], [2.432621, -0.122508, 3.775049], [3.279008, -0.404637, 13.646222], [8.166691, 6.14244, 13.646222], [4.886923, 1.764716, 13.646222], [4.337945, 5.593462, 13.646222], [6.526807, 3.953578, 13.963454], [5.167641, -0.123918, 11.784931], [7.353997, -1.741215, 11.822282], [4.066608, 7.499099, 11.822282], [6.268675, 5.844717, 11.822282], [2.981285, 1.493379, 11.822282], [4.369047, 5.599847, 9.88173], [6.526807, 3.953578, 9.88173], [3.247905, -0.411023, 9.88173], [8.173077, 6.111337, 9.88173], [4.880537, 1.795818, 9.88173], [6.268675, 5.844717, 7.941179], [8.417947, 4.211709, 7.941179], [5.167641, -0.123918, 7.978529], [7.353997, -1.741215, 7.941179], [4.066608, 7.499099, 7.941179], [8.166691, 6.14244, 6.117239], [4.886923, 1.764716, 6.117239], [4.337945, 5.593462, 6.117239], [6.526807, 3.953578, 5.800007], [3.279008, -0.404637, 6.117239]]}, "relaxed_by_dft_angstrom": {"symbols": ["Ir", "Ir", "Ir", "Ir", "Ir", "Ir", "Ir", "Ir", "Ir", "Ir", "Ir", "Ir", "Ir", "Ir", "Ir", "Ir", "Ir", "Ir", "Ir", "Ir", "Ir", "Ir", "Ir", "Ir", "Ir", "Ir", "Ir", "Ir", "Ir", "Ir", "Ir", "Ir", "Ir", "Ir", "Ir", "Ir", "Ir", "Ir", "Ir", "Ir", "Ir", "Ir", "Ir", "Ir", "Ir", "Ir", "Ir", "Ir", "Ir", "Ir", "Ir", "Ir", "Ir", "Ir", "Ir", "Ir", "Ir", "Ir", "Ir", "Ir", "Ir", "Ir", "Ir", "Ir", "Ir", "Ir", "Ir", "Ir", "Ir", "Ir", "Ir", "Ir", "Ir", "Ir", "Ir", "Ir", "Ir", "Ir", "Ir", "Ir", "Ir", "Ir", "Ir", "Ir", "Ir", "Ir", "Ir", "Ir", "Ir", "Ir", "Ir", "Ir", "Ir", "Ir", "Ir", "Ir", "Ir", "Ir", "Ir", "Ir"], "cell": [[8.154992, -2.718331, 0.0], [2.718331, 8.154992, 0.0], [0.0, 0.0, 19.742347]], "positions": [[7.865153, 2.603709, 15.983726], [2.440014, 2.573593, 15.983726], [2.449311, 5.312743, 15.682297], [10.6136, 5.333562, 15.983726], [7.906791, -0.133215, 15.983726], [9.245065, 3.939714, 17.816156], [3.808549, 3.967441, 17.816156], [6.512943, 1.235319, 17.816156], [1.090145, 1.235247, 17.852716], [9.259001, 1.235174, 17.816156], [10.582597, 5.306765, 0.010557], [7.879994, -0.102212, 0.010557], [7.89195, 2.572706, 0.010557], [2.471017, 2.60039, 0.010557], [2.449311, 5.312743, 0.010557], [1.090145, 1.235247, 1.910745], [9.259001, 1.235174, 1.947305], [9.245065, 3.939714, 1.947305], [3.808549, 3.967441, 1.947305], [6.512943, 1.235319, 1.947305], [2.440014, 2.573593, 3.779735], [2.449311, 5.312743, 4.081163], [5.176938, 2.615231, 3.779735], [7.906791, -0.133215, 3.779735], [7.865153, 2.603709, 3.779735], [8.723705, 2.317525, 13.650908], [2.726198, 3.432145, 13.650908], [10.327416, 4.47501, 13.650908], [7.04824, 0.152968, 13.650908], [1.090145, 1.235247, 13.952337], [2.449311, 5.312743, 11.781919], [4.632236, 3.692879, 11.818478], [6.787506, 2.059006, 11.818478], [8.984439, 0.411487, 11.818478], [8.421378, 4.214276, 11.818478], [7.088279, 0.161693, 9.88173], [1.090145, 1.235247, 9.88173], [8.683665, 2.308801, 9.88173], [2.734922, 3.392105, 9.88173], [10.318692, 4.51505, 9.88173], [8.984439, 0.411487, 7.944983], [2.984717, 1.495946, 7.944983], [2.449311, 5.312743, 7.981542], [4.632236, 3.692879, 7.944983], [6.787506, 2.059006, 7.944983], [2.726198, 3.432145, 6.112553], [10.327416, 4.47501, 6.112553], [7.04824, 0.152968, 6.112553], [1.090145, 1.235247, 5.811124], [8.723705, 2.317525, 6.112553], [2.428492, -0.114621, 15.983726], [7.876675, 5.291924, 15.983726], [5.167641, -0.123918, 15.682297], [5.176938, 2.615231, 15.983726], [5.188461, 5.303446, 15.983726], [3.808404, 1.221383, 17.816156], [6.526879, -1.46922, 17.816156], [3.794613, 6.671981, 17.816156], [6.526807, 3.953578, 17.852716], [6.540671, 6.671836, 17.816156], [5.145935, 2.588434, 0.010557], [5.161664, 5.334449, 0.010557], [2.455289, -0.145625, 0.010557], [7.907679, 5.318721, 0.010557], [5.167641, -0.123918, 0.010557], [6.526807, 3.953578, 1.910745], [6.540671, 6.671836, 1.947305], [3.808404, 1.221383, 1.947305], [6.526879, -1.46922, 1.947305], [3.794613, 6.671981, 1.947305], [7.876675, 5.291924, 3.779735], [5.167641, -0.123918, 4.081163], [10.6136, 5.333562, 3.779735], [5.188461, 5.303446, 3.779735], [2.428492, -0.114621, 3.779735], [3.287043, -0.400805, 13.650908], [8.162859, 6.150475, 13.650908], [4.890755, 1.75668, 13.650908], [4.329909, 5.58963, 13.650908], [6.526807, 3.953578, 13.952337], [5.167641, -0.123918, 11.781919], [7.350566, -1.743783, 11.818478], [4.069175, 7.495668, 11.818478], [6.266108, 5.848149, 11.818478], [2.984717, 1.495946, 11.818478], [4.369949, 5.598354, 9.88173], [6.526807, 3.953578, 9.88173], [3.247004, -0.40953, 9.88173], [8.171584, 6.110436, 9.88173], [4.88203, 1.796719, 9.88173], [6.266108, 5.848149, 7.944983], [8.421378, 4.214276, 7.944983], [5.167641, -0.123918, 7.981542], [7.350566, -1.743783, 7.944983], [4.069175, 7.495668, 7.944983], [8.162859, 6.150475, 6.112553], [4.890755, 1.75668, 6.112553], [4.329909, 5.58963, 6.112553], [6.526807, 3.953578, 5.811124], [3.287043, -0.400805, 6.112553]]}}, {"cell": "Σ5(100) twist boundary with one Cd", "site": "in place of one Ir, 0.0 Å from site 2, 12 neighbours at 2.81–2.89 Å and the next at 3.83", "energy_from_the_grain_eV": -0.959, "k_mesh": [4, 4, 2], "energy_eV": -1191178.838941144, "stress_GPa": [[0.1657, 0.0, -0.0], [0.0, 0.1657, -0.0], [-0.0, -0.0, -1.0887]], "total_site_moment_bohr_magnetons": 0.0, "start_made_by": "relaxation in the learned potential PET-OMat", "start_angstrom": {"symbols": ["Ir", "Ir", "Ir", "Ir", "Ir", "Ir", "Ir", "Ir", "Ir", "Ir", "Ir", "Ir", "Ir", "Ir", "Ir", "Ir", "Ir", "Ir", "Ir", "Ir", "Ir", "Ir", "Ir", "Ir", "Ir", "Ir", "Ir", "Ir", "Ir", "Ir", "Ir", "Ir", "Ir", "Ir", "Ir", "Ir", "Ir", "Ir", "Ir", "Ir", "Ir", "Ir", "Ir", "Ir", "Ir", "Ir", "Ir", "Ir", "Cd", "Ir", "Ir", "Ir", "Ir", "Ir", "Ir", "Ir", "Ir", "Ir", "Ir", "Ir", "Ir", "Ir", "Ir", "Ir", "Ir", "Ir", "Ir", "Ir", "Ir", "Ir", "Ir", "Ir", "Ir", "Ir", "Ir", "Ir", "Ir", "Ir", "Ir", "Ir", "Ir", "Ir", "Ir", "Ir", "Ir", "Ir", "Ir", "Ir", "Ir", "Ir", "Ir", "Ir", "Ir", "Ir", "Ir", "Ir", "Ir", "Ir", "Ir", "Ir"], "cell": [[8.154992, -2.718331, 0.0], [2.718331, 8.154992, 0.0], [0.0, 0.0, 19.742347]], "positions": [[7.866245, 2.607327, 15.987838], [2.440615, 2.575355, 15.987317], [2.450028, 5.316212, 15.688072], [10.614433, 5.338737, 15.987317], [7.909215, -0.129863, 15.987317], [9.247203, 3.943292, 17.816425], [3.807846, 3.9708, 17.816425], [6.51377, 1.237367, 17.816425], [1.090863, 1.238716, 17.85463], [9.259297, 1.237746, 17.818159], [10.583459, 5.312874, 0.012558], [7.883352, -0.098888, 0.012558], [7.896963, 2.581352, 0.007977], [2.47159, 2.601218, 0.012558], [2.450028, 5.316212, 0.004819], [1.090863, 1.238716, 1.933941], [9.259979, 1.244491, 1.946806], [9.2332, 3.937218, 1.931131], [3.821849, 3.976874, 1.931131], [6.507696, 1.25137, 1.931131], [2.45719, 2.607427, 3.747625], [2.450028, 5.316212, 4.08995], [5.180587, 2.618305, 3.78173], [7.877143, -0.113288, 3.747625], [7.866264, 2.610109, 3.78173], [8.724948, 2.318381, 13.659575], [2.7274, 3.436616, 13.659231], [10.327648, 4.477477, 13.659231], [7.047955, 0.156921, 13.659231], [1.090863, 1.238716, 13.955489], [2.450028, 5.316212, 11.792575], [4.630955, 3.700828, 11.829899], [6.783743, 2.060476, 11.829899], [8.985508, 0.415107, 11.82925], [8.424093, 4.213264, 11.829899], [7.094807, 0.164571, 9.893044], [1.090863, 1.238716, 9.881251], [8.683332, 2.322692, 9.902159], [2.735048, 3.389762, 9.893044], [10.32, 4.52433, 9.893044], [8.983223, 0.435555, 7.97549], [3.006033, 1.501348, 7.97549], [2.450028, 5.316212, 7.996433], [4.633797, 3.69899, 7.963097], [6.785581, 2.063318, 7.963097], [2.769469, 3.47104, 6.105708], [10.285579, 4.443052, 6.105708], [7.013531, 0.198991, 6.105708], [1.090863, 1.238716, 5.809947], [8.714914, 2.305484, 6.125807], [2.427503, -0.111036, 15.987317], [7.877242, 5.295768, 15.987838], [5.168359, -0.12045, 15.688072], [5.177805, 2.618324, 15.987838], [5.188803, 5.306766, 15.987838], [3.808225, 1.225273, 17.818159], [6.528492, -1.466172, 17.818159], [3.795751, 6.676346, 17.818159], [6.527524, 3.957046, 17.849354], [6.541278, 6.676726, 17.816425], [5.15183, 2.587607, 0.007977], [5.158085, 5.332739, 0.007977], [2.453365, -0.142012, 0.012558], [7.903218, 5.326486, 0.007977], [5.168359, -0.12045, 0.004819], [6.527524, 3.957046, 1.908421], [6.547352, 6.662723, 1.931131], [3.81497, 1.224591, 1.946806], [6.521747, -1.46549, 1.946806], [3.795069, 6.669601, 1.946806], [7.87446, 5.295786, 3.78173], [5.168359, -0.12045, 4.08995], [10.597858, 5.306666, 3.747625], [5.188784, 5.303983, 3.78173], [2.459575, -0.12761, 3.747625], [3.288763, -0.397821, 13.659231], [8.166188, 6.154469, 13.659575], [4.88886, 1.759622, 13.659575], [4.3301, 5.595711, 13.659575], [6.527524, 3.957046, 13.960131], [5.168359, -0.12045, 11.792575], [7.351133, -1.739962, 11.82925], [4.06954, 7.498986, 11.82925], [6.271305, 5.853616, 11.829899], [2.985585, 1.499063, 11.82925], [4.371716, 5.5914, 9.902159], [6.527524, 3.957046, 9.904814], [3.24191, -0.405471, 9.893044], [8.161879, 6.112855, 9.902159], [4.893169, 1.801238, 9.902159], [6.269467, 5.850774, 7.963097], [8.421251, 4.215102, 7.963097], [5.168359, -0.12045, 7.996433], [7.330685, -1.742248, 7.97549], [4.071825, 7.478538, 7.97549], [8.179085, 6.144435, 6.125807], [4.875963, 1.769656, 6.125807], [4.340134, 5.608608, 6.125807], [6.527524, 3.957046, 5.81054], [3.323187, -0.43989, 6.105708]]}, "relaxed_by_dft_angstrom": {"symbols": ["Ir", "Ir", "Ir", "Ir", "Ir", "Ir", "Ir", "Ir", "Ir", "Ir", "Ir", "Ir", "Ir", "Ir", "Ir", "Ir", "Ir", "Ir", "Ir", "Ir", "Ir", "Ir", "Ir", "Ir", "Ir", "Ir", "Ir", "Ir", "Ir", "Ir", "Ir", "Ir", "Ir", "Ir", "Ir", "Ir", "Ir", "Ir", "Ir", "Ir", "Ir", "Ir", "Ir", "Ir", "Ir", "Ir", "Ir", "Ir", "Cd", "Ir", "Ir", "Ir", "Ir", "Ir", "Ir", "Ir", "Ir", "Ir", "Ir", "Ir", "Ir", "Ir", "Ir", "Ir", "Ir", "Ir", "Ir", "Ir", "Ir", "Ir", "Ir", "Ir", "Ir", "Ir", "Ir", "Ir", "Ir", "Ir", "Ir", "Ir", "Ir", "Ir", "Ir", "Ir", "Ir", "Ir", "Ir", "Ir", "Ir", "Ir", "Ir", "Ir", "Ir", "Ir", "Ir", "Ir", "Ir", "Ir", "Ir", "Ir"], "cell": [[8.154992, -2.718331, 0.0], [2.718331, 8.154992, 0.0], [0.0, 0.0, 19.742347]], "positions": [[7.867386, 2.606813, 15.989365], [2.441335, 2.575468, 15.987008], [2.450028, 5.316212, 15.68789], [10.613714, 5.338624, 15.987008], [7.909102, -0.129143, 15.987008], [9.247996, 3.944051, 17.816414], [3.807053, 3.970041, 17.816414], [6.514529, 1.236575, 17.816414], [1.090863, 1.238716, 17.855274], [9.259481, 1.238209, 17.818487], [10.582939, 5.312281, 0.010878], [7.882759, -0.098369, 0.010878], [7.893932, 2.58127, 0.009785], [2.472109, 2.601811, 0.010878], [2.450028, 5.316212, 0.006339], [1.090863, 1.238716, 1.928533], [9.260779, 1.245241, 1.946266], [9.236281, 3.940348, 1.935957], [3.818767, 3.973744, 1.935957], [6.510826, 1.248289, 1.935957], [2.458648, 2.605252, 3.749704], [2.450028, 5.316212, 4.087069], [5.178164, 2.616489, 3.78528], [7.879318, -0.11183, 3.749704], [7.868081, 2.607686, 3.78528], [8.72462, 2.32078, 13.658882], [2.727301, 3.436919, 13.658177], [10.327747, 4.477173, 13.658177], [7.047651, 0.156823, 13.658177], [1.090863, 1.238716, 13.956017], [2.450028, 5.316212, 11.789972], [4.632635, 3.699406, 11.829315], [6.785164, 2.062157, 11.829315], [8.98426, 0.416515, 11.828363], [8.422413, 4.214686, 11.829315], [7.094568, 0.164985, 9.892453], [1.090863, 1.238716, 9.889261], [8.683974, 2.324443, 9.898724], [2.735463, 3.390002, 9.892453], [10.319586, 4.524091, 9.892453], [8.987135, 0.430984, 7.975265], [3.001462, 1.497435, 7.975265], [2.450028, 5.316212, 7.9891], [4.628176, 3.702654, 7.962386], [6.781917, 2.057698, 7.962386], [2.774813, 3.473318, 6.097974], [10.280235, 4.440774, 6.097974], [7.011252, 0.204335, 6.097974], [1.090863, 1.238716, 5.815897], [8.71005, 2.301231, 6.12876], [2.427615, -0.111756, 15.987008], [7.877758, 5.296908, 15.989365], [5.168359, -0.12045, 15.68789], [5.177291, 2.617185, 15.989365], [5.187663, 5.30728, 15.989365], [3.808687, 1.225089, 17.818487], [6.52803, -1.465989, 17.818487], [3.795567, 6.675883, 17.818487], [6.527524, 3.957046, 17.849751], [6.540519, 6.677518, 17.816414], [5.151748, 2.590638, 0.009785], [5.161116, 5.332823, 0.009785], [2.453958, -0.142531, 0.010878], [7.903301, 5.323454, 0.009785], [5.168359, -0.12045, 0.006339], [6.527524, 3.957046, 1.913172], [6.544222, 6.665803, 1.935957], [3.815719, 1.223791, 1.946266], [6.520999, -1.464691, 1.946266], [3.794269, 6.668852, 1.946266], [7.876884, 5.297603, 3.78528], [5.168359, -0.12045, 4.087069], [10.5964, 5.30884, 3.749704], [5.186967, 5.306406, 3.78528], [2.457399, -0.12907, 3.749704], [3.289066, -0.397723, 13.658177], [8.163791, 6.154142, 13.658882], [4.891258, 1.75995, 13.658882], [4.330428, 5.593313, 13.658882], [6.527524, 3.957046, 13.964421], [5.168359, -0.12045, 11.789972], [7.349724, -1.741209, 11.828363], [4.070788, 7.497577, 11.828363], [6.269884, 5.851935, 11.829315], [2.986993, 1.50031, 11.828363], [4.371075, 5.589649, 9.898724], [6.527524, 3.957046, 9.906037], [3.242149, -0.405884, 9.892453], [8.160127, 6.113496, 9.898724], [4.894921, 1.800597, 9.898724], [6.273132, 5.856394, 7.962386], [8.426872, 4.211439, 7.962386], [5.168359, -0.12045, 7.9891], [7.335255, -1.738335, 7.975265], [4.067913, 7.483108, 7.975265], [8.18334, 6.139572, 6.12876], [4.871709, 1.77452, 6.12876], [4.344998, 5.612862, 6.12876], [6.527524, 3.957046, 5.818643], [3.325465, -0.445235, 6.097974]]}}, {"cell": "Σ5(100) twist boundary with one Cd", "site": "in place of one Ir, 0.1 Å from site 1, with like sites only 2.50 Å apart, 10 neighbours at 2.56–2.85 Å and the next at 3.33", "energy_from_the_grain_eV": -0.455, "k_mesh": [4, 4, 2], "energy_eV": -1191178.3354853026, "stress_GPa": [[0.0731, 0.0046, 0.1495], [0.0046, 0.3444, -0.4677], [0.1495, -0.4677, -1.0578]], "total_site_moment_bohr_magnetons": 0.0, "start_made_by": "relaxation in the learned potential PET-OMat", "start_angstrom": {"symbols": ["Ir", "Ir", "Ir", "Ir", "Ir", "Ir", "Ir", "Ir", "Ir", "Ir", "Ir", "Ir", "Ir", "Ir", "Ir", "Ir", "Ir", "Ir", "Ir", "Ir", "Ir", "Ir", "Ir", "Ir", "Ir", "Ir", "Ir", "Ir", "Ir", "Ir", "Ir", "Ir", "Ir", "Ir", "Ir", "Ir", "Ir", "Ir", "Ir", "Ir", "Ir", "Ir", "Ir", "Ir", "Ir", "Ir", "Ir", "Cd", "Ir", "Ir", "Ir", "Ir", "Ir", "Ir", "Ir", "Ir", "Ir", "Ir", "Ir", "Ir", "Ir", "Ir", "Ir", "Ir", "Ir", "Ir", "Ir", "Ir", "Ir", "Ir", "Ir", "Ir", "Ir", "Ir", "Ir", "Ir", "Ir", "Ir", "Ir", "Ir", "Ir", "Ir", "Ir", "Ir", "Ir", "Ir", "Ir", "Ir", "Ir", "Ir", "Ir", "Ir", "Ir", "Ir", "Ir", "Ir", "Ir", "Ir", "Ir", "Ir"], "cell": [[8.154992, -2.718331, 0.0], [2.718331, 8.154992, 0.0], [0.0, 0.0, 19.742347]], "positions": [[7.87102, 2.588434, 15.989631], [2.446923, 2.561968, 15.983692], [2.455077, 5.309427, 15.688482], [10.623564, 5.323166, 15.994017], [7.914566, -0.147353, 15.988848], [9.256739, 3.924205, 17.816582], [3.815536, 3.954517, 17.814984], [6.519484, 1.219937, 17.819583], [1.100769, 1.220295, 17.856384], [9.265341, 1.221406, 17.817208], [10.590714, 5.285165, 0.00729], [7.890281, -0.118848, 0.009215], [7.902774, 2.555977, 0.013037], [2.483372, 2.587257, 0.005038], [2.46225, 5.294071, 0.009187], [1.121803, 1.196676, 1.877507], [9.285693, 1.228938, 1.936798], [9.256015, 3.921673, 1.953402], [3.822794, 3.947223, 1.951269], [6.515783, 1.214895, 1.949551], [2.44507, 2.549278, 3.796255], [2.468189, 5.305686, 4.072265], [5.194045, 2.587271, 3.783839], [7.956606, -0.181401, 3.672313], [7.882474, 2.559817, 3.791317], [8.718846, 2.335772, 13.655422], [2.715507, 3.451051, 13.659302], [10.317078, 4.495481, 13.659552], [7.041394, 0.175755, 13.666357], [1.086707, 1.24655, 13.958517], [2.436351, 5.346279, 11.790062], [4.610804, 3.711365, 11.825404], [6.779151, 2.082777, 11.832986], [8.975843, 0.433149, 11.829874], [8.410346, 4.237058, 11.835352], [7.076504, 0.18694, 9.871996], [1.072565, 1.264856, 9.894984], [8.667677, 2.330402, 9.895356], [2.730603, 3.418294, 9.898387], [10.315441, 4.53283, 9.909736], [8.995773, 0.45636, 7.997421], [2.961119, 1.515299, 7.951378], [2.45035, 5.355136, 8.007804], [4.611762, 3.719198, 7.961107], [6.77012, 2.128166, 7.986499], [2.683939, 3.473816, 6.127665], [10.330067, 4.527215, 6.132471], [7.036272, 0.221321, 6.018424], [1.13741, 1.201173, 5.83204], [8.76766, 2.406804, 6.123446], [2.43579, -0.127769, 15.989645], [7.888168, 5.277907, 15.982637], [5.174004, -0.127599, 15.691404], [5.184511, 2.604692, 15.991541], [5.199446, 5.289611, 15.983286], [3.818276, 1.206813, 17.816323], [6.534761, -1.484503, 17.820274], [3.807146, 6.654324, 17.815109], [6.535025, 3.936927, 17.853907], [6.549812, 6.653542, 17.813928], [5.156241, 2.573209, 0.011642], [5.174357, 5.31466, 0.013508], [2.466933, -0.166169, 0.006289], [7.913867, 5.295337, 0.00488], [5.174675, -0.144834, 0.006539], [6.541279, 3.926565, 1.920717], [6.54272, 6.642161, 1.941247], [3.817362, 1.208496, 1.944463], [6.524224, -1.501718, 1.934985], [3.801193, 6.648463, 1.948809], [7.883525, 5.274671, 3.787809], [5.150242, -0.160215, 3.994621], [10.62349, 5.33169, 3.780424], [5.194869, 5.28092, 3.786668], [2.433169, -0.139236, 3.771499], [3.284038, -0.378677, 13.657378], [8.155041, 6.17419, 13.66212], [4.881786, 1.779108, 13.65728], [4.321594, 5.608517, 13.664549], [6.527406, 3.966248, 13.956068], [5.160632, -0.097675, 11.795467], [7.342101, -1.720112, 11.833971], [4.070803, 7.521534, 11.830638], [6.259833, 5.861115, 11.829922], [2.975175, 1.51679, 11.83193], [4.363948, 5.623212, 9.906277], [6.514852, 3.991704, 9.903388], [3.233414, -0.383944, 9.900842], [8.169758, 6.146119, 9.89662], [4.878831, 1.821108, 9.888788], [6.254559, 5.872574, 7.96625], [8.421158, 4.248572, 7.970102], [5.133204, -0.098683, 8.017005], [7.344861, -1.739263, 7.98155], [4.070014, 7.524738, 7.953559], [8.109336, 6.130265, 6.128693], [4.815305, 1.819647, 6.122037], [4.325176, 5.608666, 6.117269], [6.513788, 3.935149, 5.815971], [3.304633, -0.390176, 6.116445]]}, "relaxed_by_dft_angstrom": {"symbols": ["Ir", "Ir", "Ir", "Ir", "Ir", "Ir", "Ir", "Ir", "Ir", "Ir", "Ir", "Ir", "Ir", "Ir", "Ir", "Ir", "Ir", "Ir", "Ir", "Ir", "Ir", "Ir", "Ir", "Ir", "Ir", "Ir", "Ir", "Ir", "Ir", "Ir", "Ir", "Ir", "Ir", "Ir", "Ir", "Ir", "Ir", "Ir", "Ir", "Ir", "Ir", "Ir", "Ir", "Ir", "Ir", "Ir", "Ir", "Cd", "Ir", "Ir", "Ir", "Ir", "Ir", "Ir", "Ir", "Ir", "Ir", "Ir", "Ir", "Ir", "Ir", "Ir", "Ir", "Ir", "Ir", "Ir", "Ir", "Ir", "Ir", "Ir", "Ir", "Ir", "Ir", "Ir", "Ir", "Ir", "Ir", "Ir", "Ir", "Ir", "Ir", "Ir", "Ir", "Ir", "Ir", "Ir", "Ir", "Ir", "Ir", "Ir", "Ir", "Ir", "Ir", "Ir", "Ir", "Ir", "Ir", "Ir", "Ir", "Ir"], "cell": [[8.154992, -2.718331, 0.0], [2.718331, 8.154992, 0.0], [0.0, 0.0, 19.742347]], "positions": [[7.87284, 2.581819, 15.987921], [2.449929, 2.559229, 15.982609], [2.457012, 5.301575, 15.689417], [10.625884, 5.318641, 15.995384], [7.913483, -0.153111, 15.98973], [9.257181, 3.918268, 17.816221], [3.816473, 3.951089, 17.815418], [6.520136, 1.215557, 17.819501], [1.103582, 1.21752, 17.856529], [9.266348, 1.216737, 17.818205], [10.590461, 5.281624, 0.008186], [7.891138, -0.125357, 0.011011], [7.905244, 2.549588, 0.013444], [2.485596, 2.582906, 0.009515], [2.463833, 5.289025, 0.009822], [1.124997, 1.193693, 1.888182], [9.286994, 1.222602, 1.938754], [9.258551, 3.918469, 1.952679], [3.825067, 3.945731, 1.950999], [6.513339, 1.209568, 1.947021], [2.451085, 2.544134, 3.800288], [2.468881, 5.295797, 4.070407], [5.199427, 2.584335, 3.78402], [7.95042, -0.176952, 3.671321], [7.882418, 2.552368, 3.786605], [8.717333, 2.341631, 13.652389], [2.715065, 3.452581, 13.656716], [10.313522, 4.497587, 13.662462], [7.042621, 0.181951, 13.666823], [1.088163, 1.253408, 13.956735], [2.435953, 5.350127, 11.788153], [4.611789, 3.716075, 11.824], [6.777338, 2.089639, 11.832656], [8.973671, 0.436529, 11.828829], [8.410183, 4.241901, 11.833521], [7.075685, 0.190193, 9.878351], [1.070595, 1.269263, 9.891123], [8.666953, 2.333682, 9.89506], [2.73032, 3.421385, 9.892779], [10.31405, 4.533329, 9.909261], [8.991652, 0.460423, 7.992821], [2.959195, 1.516671, 7.949624], [2.448199, 5.361899, 8.007215], [4.611996, 3.72073, 7.95367], [6.765379, 2.129167, 7.98216], [2.684592, 3.479259, 6.126351], [10.330875, 4.532797, 6.131183], [7.043117, 0.232367, 6.026542], [1.135385, 1.210816, 5.836419], [8.766983, 2.414927, 6.11599], [2.43535, -0.134689, 15.988651], [7.890233, 5.27497, 15.982228], [5.176265, -0.132591, 15.690805], [5.18709, 2.599296, 15.993809], [5.19661, 5.285222, 15.985351], [3.819275, 1.200947, 17.814204], [6.535917, -1.489361, 17.820902], [3.808324, 6.653172, 17.817062], [6.537376, 3.931026, 17.854456], [6.551134, 6.649479, 17.814348], [5.154274, 2.568199, 0.010506], [5.175415, 5.311875, 0.015826], [2.469287, -0.171583, 0.005277], [7.913132, 5.290431, 0.005613], [5.175691, -0.150244, 0.007337], [6.543088, 3.921588, 1.917396], [6.547368, 6.639972, 1.946316], [3.820734, 1.198356, 1.947358], [6.525653, -1.502643, 1.93831], [3.801593, 6.645409, 1.951277], [7.883064, 5.268376, 3.787768], [5.153862, -0.162072, 4.017954], [10.620398, 5.327163, 3.78126], [5.195576, 5.275025, 3.788591], [2.430138, -0.143384, 3.77668], [3.282914, -0.371415, 13.656543], [8.152015, 6.177686, 13.662324], [4.878172, 1.787841, 13.65527], [4.322426, 5.613485, 13.664955], [6.527593, 3.973712, 13.959939], [5.16067, -0.09216, 11.795065], [7.340462, -1.717089, 11.833653], [4.067806, 7.52686, 11.832853], [6.257807, 5.866251, 11.82861], [2.975785, 1.521851, 11.826652], [4.365427, 5.628409, 9.906749], [6.514972, 3.997166, 9.899185], [3.230613, -0.378059, 9.898706], [8.167077, 6.149959, 9.896049], [4.87958, 1.82465, 9.884521], [6.256386, 5.872332, 7.964794], [8.420535, 4.248456, 7.966689], [5.137093, -0.099518, 8.012263], [7.343601, -1.736127, 7.976804], [4.066166, 7.532448, 7.953662], [8.104464, 6.132714, 6.124121], [4.804762, 1.823986, 6.116239], [4.322148, 5.61761, 6.116257], [6.510416, 3.942038, 5.823639], [3.305834, -0.388816, 6.116657]]}}], "run_times": ["r²SCAN equation of state in the DFT code (1 atoms): 7 s on 16 vCPUs (AMD EPYC).", "vibrations with the learned potential PET-OMat (108 atoms): 88 s on 16 vCPUs (AMD EPYC).", "search for sites, and vibrations, with the learned potential PET-OMat, 4 runs (88 to 108 atoms): 76 to 211 s each on 16 vCPUs (AMD EPYC, Intel Xeon).", "r²SCAN relaxation, 13 runs (88 to 108 atoms): 32 to 766 s each on 16 vCPUs (AMD EPYC, Intel Xeon).", "search for the boundary's structure with the learned potential PET-OMat, 3 runs (88 to 100 atoms): 63 to 69 s each on 16 vCPUs (AMD EPYC)."]}